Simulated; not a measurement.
{"material": "Zr in W at 650 K", "family": "solutes at the grain boundaries of liners, plugs and other chip metals", "design": {"metal": "W", "solute": "Zr", "kelvin": 650}, "subject": "A solute's segregation to high-angle grain boundaries of a metal", "method": "The DFT code: r²SCAN with PAW at 420 eV and Gaussian smearing of 0.2 eV, extrapolated to none, with spin where the host is Co, and a starting spin on solutes that may keep one. One solute lies in a crystal of 96 to 128 atoms, or at one of three high-angle boundaries in a periodic bicrystal of 80 to 112. The learned potential PET-OMat (or PET-MAD, for Ti, and for O and F in Co, Mo and W) picks up to four sites at each, and DFT relaxes them. The boundaries' widths, the harmonic vibrations and the thermal expansion come from such a potential. White and Coghlan's isotherm combines the sites. Each energy is corrected, from DFT's stress, for the strain that the cell would release if the grain could swell or the boundary widen. The boundary's stiffness is the potential's.", "check_against_measurements": {"summary": "No usable free energy of one solute was found measured in any of these metals, so the checks are on others. On fourteen pairs in Cu, Ni, Al, Pt and Nb, the change between two solutes was 0.28 eV off, against 0.46 for predicting no change, and on ten in Fe it was 0.55 against 0.35, mostly since P and S were 1.1 and 0.7 eV too strong, with nearly every large change in the right direction. The measured values were about 0.6 of ours, so the error grows with the strength. Four pairs in hcp metals were checked, which is too few for a verdict. Ca and Y in Mg (−0.37 and −0.25 eV) were near the −0.32 and −0.27 that we derived from single boundaries' profiles (Mouhib 2024, whose own value from the peak is about −0.16, and Robson 2016). Co and Cr in Zr were too strong by 1.2 and 0.5 eV, against tracer diffusion's −0.07 and 0 (Corvalán Moya 2007), and the cause is unchecked. In an as-grown Ru film, which needn't be at equilibrium, one impurity that segregates in our calculation wasn't enriched at the boundaries (Wang and co-workers). Nothing checks the deepest site or the added volume, and the clean boundaries' energies, which the reports print, failed a check against hot metals, by threefold in W and Mo.", "properties": {"free energy of segregation to the boundaries": {"bar": "unchecked", "least_change_taken_as_resolved": "0.7 eV"}}, "failed": {"a clean boundary's energy": "an error in a change of 0.60 in the logarithm, against a bar of 0.30 and 0.50 for predicting no change"}}, "limits": "Three ordered boundaries stand for a polycrystal's. The sites fill independently, so solutes neither attract nor repel one another, beyond their own images 5 to 10 Å away. Whether the solute would dissolve or precipitate isn't tested. A site is set aside if the boundary rebuilds around it and stays so without the solute. In the small cell one grain can slide about 1 Å towards a solute. Such sites are kept, and their number is rough. A solute with no preference comes out near −0.05 eV, since the sites that are counted can make several monolayers. The boundaries in Ti, hcp Co and Au include twins or other boundaries of low energy, since some that are more general rebuild in the potential. r²SCAN in the DFT code gives hcp Co a fault of −75 mJ/m², against a measured 27 (Korner 1983), and magnetises Pd, which is held nonmagnetic here. The causes are unchecked. A solute with spin starts from one state in each cell, and no lower one is sought. In test cells of non-magnetic metals, of which only Cu's had a grain boundary, other starts lowered none by more than 0.13 eV, except Co in Au (0.7 eV). At the twist boundaries of Ti and hcp Co, the k-mesh lacks some of the cell's symmetry along its long axis, which the DFT code may warn of. The effect wasn't measured.", "values": [{"property": "volume that one dissolved atom adds", "value": 4.238, "unit": "Å³"}, {"property": "free energy of segregation to the boundaries", "value": -0.835, "unit": "eV"}, {"property": "segregation energy at the deepest site that was calculated", "value": -0.948, "unit": "eV"}], "free_energy_of_segregation_eV_by_kelvin": {"400": -0.841, "500": -0.836, "600": -0.835, "700": -0.835, "800": -0.837, "900": -0.841}, "report": "W is bcc here, with a = 3.169 Å and a bulk modulus of 320 GPa.\nIn the grain, Zr (in place of one W, 14 neighbours at 2.79–3.18 Å and the next at 4.49) changes the volume by +4.24 Å³, or +27% of one W atom's. The learned potential PET-OMat relaxed that cell, and r²SCAN relaxed it further.\nThe energy to move one Zr from the grain to each site, without vibrations, so that a negative one attracts it. The learned potential PET-OMat picked and first relaxed these sites, and r²SCAN in the DFT code relaxed them further wherever its forces asked for that. A site's number names a place in that clean boundary, and is the same for every solute in this metal. Its count can take in other sites that are nearly alike.\n  Σ3(111) tilt, clean 2.58 J/m² at 0 K:\n    -0.95 eV, counted as 5.7 sites/nm² (in place of one W, 0.0 Å from site 3, 14 neighbours at 2.93–3.29 Å and the next at 4.48)\n    -0.63 eV, counted as 11.5 sites/nm² (in place of one W, 0.3 Å from site 2, 13 neighbours at 2.75–3.37 Å and the next at 3.70)\n  Σ5(310) tilt, clean 2.38 J/m² at 0 K:\n    -0.66 eV, counted as 6.3 sites/nm² (in place of one W, 0.1 Å from site 2, 14 neighbours at 2.74–3.39 Å and the next at 4.17)\n    -0.19 eV, counted as 12.6 sites/nm² (in place of one W, 0.2 Å from site 1, with like sites only 2.57 Å apart, 13 neighbours at 2.60–3.34 Å and the next at 3.83)\n    -0.01 eV, counted as 12.6 sites/nm² (in place of one W, 0.1 Å from site 3, 13 neighbours at 2.73–3.27 Å and the next at 3.92)\n  Σ5(210) tilt, clean 2.93 J/m² at 0 K:\n    -0.87 eV, counted as 4.5 sites/nm² (in place of one W, 0.2 Å from site 7, 14 neighbours at 2.78–3.38 Å and the next at 3.97)\n    -0.87 eV, counted as 4.5 sites/nm² (in place of one W, 0.2 Å from site 1, 12 neighbours at 2.59–3.39 Å and the next at 3.65)\n    -0.73 eV, counted as 4.5 sites/nm² (in place of one W, 0.2 Å from site 10, with like sites only 2.83 Å apart, 14 neighbours at 2.77–3.37 Å and the next at 4.31)\n    Sites set aside, since the metal stayed rebuilt in the potential once the solute was gone: 2.\nTo the three boundaries together, at 650 K and a quarter of a monolayer, the free energy of segregation is -0.83 eV. It would be -0.79 without the vibrations and thermal expansion, which are the learned potential's, on the structures that it relaxed.", "cells": [{"cell": "clean grain", "k_mesh": [6, 6, 6], "energy_eV": -1330853.9643856292, "stress_GPa": [[0.0317, 0.0, -0.0], [0.0, 0.0317, 0.0], [-0.0, 0.0, 0.0317]], "total_site_moment_bohr_magnetons": 0.0, "start_made_by": "the ideal lattice", "start_angstrom": {"symbols": ["W", "W", "W", "W", "W", "W", "W", "W", "W", "W", "W", "W", "W", "W", "W", "W", "W", "W", "W", "W", "W", "W", "W", "W", "W", "W", "W", "W", "W", "W", "W", "W", "W", "W", "W", "W", "W", "W", "W", "W", "W", "W", "W", "W", "W", "W", "W", "W", "W", "W", "W", "W", "W", "W", "W", "W", "W", "W", "W", "W", "W", "W", "W", "W", "W", "W", "W", "W", "W", "W", "W", "W", "W", "W", "W", "W", "W", "W", "W", "W", "W", "W", "W", "W", "W", "W", "W", "W", "W", "W", "W", "W", "W", "W", "W", "W", "W", "W", "W", "W", "W", "W", "W", "W", "W", "W", "W", "W", "W", "W", "W", "W", "W", "W", "W", "W", "W", "W", "W", "W", "W", "W", "W", "W", "W", "W", "W", "W"], "cell": [[12.6752, 0.0, 0.0], [0.0, 12.6752, 0.0], [0.0, 0.0, 12.6752]], "positions": [[0.0, 0.0, 0.0], [1.5844, 1.5844, 1.5844], [0.0, 0.0, 3.1688], [1.5844, 1.5844, 4.7532], [0.0, 0.0, 6.3376], [1.5844, 1.5844, 7.922], [0.0, 0.0, 9.5064], [1.5844, 1.5844, 11.0908], [0.0, 3.1688, 0.0], [1.5844, 4.7532, 1.5844], [0.0, 3.1688, 3.1688], [1.5844, 4.7532, 4.7532], [0.0, 3.1688, 6.3376], [1.5844, 4.7532, 7.922], [0.0, 3.1688, 9.5064], [1.5844, 4.7532, 11.0908], [0.0, 6.3376, 0.0], [1.5844, 7.922, 1.5844], [0.0, 6.3376, 3.1688], [1.5844, 7.922, 4.7532], [0.0, 6.3376, 6.3376], [1.5844, 7.922, 7.922], [0.0, 6.3376, 9.5064], [1.5844, 7.922, 11.0908], [0.0, 9.5064, 0.0], [1.5844, 11.0908, 1.5844], [0.0, 9.5064, 3.1688], [1.5844, 11.0908, 4.7532], [0.0, 9.5064, 6.3376], [1.5844, 11.0908, 7.922], [0.0, 9.5064, 9.5064], [1.5844, 11.0908, 11.0908], [3.1688, 0.0, 0.0], [4.7532, 1.5844, 1.5844], [3.1688, 0.0, 3.1688], [4.7532, 1.5844, 4.7532], [3.1688, 0.0, 6.3376], [4.7532, 1.5844, 7.922], [3.1688, 0.0, 9.5064], [4.7532, 1.5844, 11.0908], [3.1688, 3.1688, 0.0], [4.7532, 4.7532, 1.5844], [3.1688, 3.1688, 3.1688], [4.7532, 4.7532, 4.7532], [3.1688, 3.1688, 6.3376], [4.7532, 4.7532, 7.922], [3.1688, 3.1688, 9.5064], [4.7532, 4.7532, 11.0908], [3.1688, 6.3376, 0.0], [4.7532, 7.922, 1.5844], [3.1688, 6.3376, 3.1688], [4.7532, 7.922, 4.7532], [3.1688, 6.3376, 6.3376], [4.7532, 7.922, 7.922], [3.1688, 6.3376, 9.5064], [4.7532, 7.922, 11.0908], [3.1688, 9.5064, 0.0], [4.7532, 11.0908, 1.5844], [3.1688, 9.5064, 3.1688], [4.7532, 11.0908, 4.7532], [3.1688, 9.5064, 6.3376], [4.7532, 11.0908, 7.922], [3.1688, 9.5064, 9.5064], [4.7532, 11.0908, 11.0908], [6.3376, 0.0, 0.0], [7.922, 1.5844, 1.5844], [6.3376, 0.0, 3.1688], [7.922, 1.5844, 4.7532], [6.3376, 0.0, 6.3376], [7.922, 1.5844, 7.922], [6.3376, 0.0, 9.5064], [7.922, 1.5844, 11.0908], [6.3376, 3.1688, 0.0], [7.922, 4.7532, 1.5844], [6.3376, 3.1688, 3.1688], [7.922, 4.7532, 4.7532], [6.3376, 3.1688, 6.3376], [7.922, 4.7532, 7.922], [6.3376, 3.1688, 9.5064], [7.922, 4.7532, 11.0908], [6.3376, 6.3376, 0.0], [7.922, 7.922, 1.5844], [6.3376, 6.3376, 3.1688], [7.922, 7.922, 4.7532], [6.3376, 6.3376, 6.3376], [7.922, 7.922, 7.922], [6.3376, 6.3376, 9.5064], [7.922, 7.922, 11.0908], [6.3376, 9.5064, 0.0], [7.922, 11.0908, 1.5844], [6.3376, 9.5064, 3.1688], [7.922, 11.0908, 4.7532], [6.3376, 9.5064, 6.3376], [7.922, 11.0908, 7.922], [6.3376, 9.5064, 9.5064], [7.922, 11.0908, 11.0908], [9.5064, 0.0, 0.0], [11.0908, 1.5844, 1.5844], [9.5064, 0.0, 3.1688], [11.0908, 1.5844, 4.7532], [9.5064, 0.0, 6.3376], [11.0908, 1.5844, 7.922], [9.5064, 0.0, 9.5064], [11.0908, 1.5844, 11.0908], [9.5064, 3.1688, 0.0], [11.0908, 4.7532, 1.5844], [9.5064, 3.1688, 3.1688], [11.0908, 4.7532, 4.7532], [9.5064, 3.1688, 6.3376], [11.0908, 4.7532, 7.922], [9.5064, 3.1688, 9.5064], [11.0908, 4.7532, 11.0908], [9.5064, 6.3376, 0.0], [11.0908, 7.922, 1.5844], [9.5064, 6.3376, 3.1688], [11.0908, 7.922, 4.7532], [9.5064, 6.3376, 6.3376], [11.0908, 7.922, 7.922], [9.5064, 6.3376, 9.5064], [11.0908, 7.922, 11.0908], [9.5064, 9.5064, 0.0], [11.0908, 11.0908, 1.5844], [9.5064, 9.5064, 3.1688], [11.0908, 11.0908, 4.7532], [9.5064, 9.5064, 6.3376], [11.0908, 11.0908, 7.922], [9.5064, 9.5064, 9.5064], [11.0908, 11.0908, 11.0908]]}, "relaxed_by_dft_angstrom": {"symbols": ["W", "W", "W", "W", "W", "W", "W", "W", "W", "W", "W", "W", "W", "W", "W", "W", "W", "W", "W", "W", "W", "W", "W", "W", "W", "W", "W", "W", "W", "W", "W", "W", "W", "W", "W", "W", "W", "W", "W", "W", "W", "W", "W", "W", "W", "W", "W", "W", "W", "W", "W", "W", "W", "W", "W", "W", "W", "W", "W", "W", "W", "W", "W", "W", "W", "W", "W", "W", "W", "W", "W", "W", "W", "W", "W", "W", "W", "W", "W", "W", "W", "W", "W", "W", "W", "W", "W", "W", "W", "W", "W", "W", "W", "W", "W", "W", "W", "W", "W", "W", "W", "W", "W", "W", "W", "W", "W", "W", "W", "W", "W", "W", "W", "W", "W", "W", "W", "W", "W", "W", "W", "W", "W", "W", "W", "W", "W", "W"], "cell": [[12.6752, 0.0, 0.0], [0.0, 12.6752, 0.0], [0.0, 0.0, 12.6752]], "positions": [[-0.0, -0.0, -0.0], [1.5844, 1.5844, 1.5844], [-0.0, -0.0, 3.1688], [1.5844, 1.5844, 4.7532], [-0.0, -0.0, 6.3376], [1.5844, 1.5844, 7.922], [-0.0, -0.0, 9.5064], [1.5844, 1.5844, 11.0908], [-0.0, 3.1688, -0.0], [1.5844, 4.7532, 1.5844], [-0.0, 3.1688, 3.1688], [1.5844, 4.7532, 4.7532], [-0.0, 3.1688, 6.3376], [1.5844, 4.7532, 7.922], [-0.0, 3.1688, 9.5064], [1.5844, 4.7532, 11.0908], [-0.0, 6.3376, -0.0], [1.5844, 7.922, 1.5844], [-0.0, 6.3376, 3.1688], [1.5844, 7.922, 4.7532], [-0.0, 6.3376, 6.3376], [1.5844, 7.922, 7.922], [-0.0, 6.3376, 9.5064], [1.5844, 7.922, 11.0908], [-0.0, 9.5064, -0.0], [1.5844, 11.0908, 1.5844], [-0.0, 9.5064, 3.1688], [1.5844, 11.0908, 4.7532], [-0.0, 9.5064, 6.3376], [1.5844, 11.0908, 7.922], [-0.0, 9.5064, 9.5064], [1.5844, 11.0908, 11.0908], [3.1688, -0.0, -0.0], [4.7532, 1.5844, 1.5844], [3.1688, -0.0, 3.1688], [4.7532, 1.5844, 4.7532], [3.1688, -0.0, 6.3376], [4.7532, 1.5844, 7.922], [3.1688, -0.0, 9.5064], [4.7532, 1.5844, 11.0908], [3.1688, 3.1688, -0.0], [4.7532, 4.7532, 1.5844], [3.1688, 3.1688, 3.1688], [4.7532, 4.7532, 4.7532], [3.1688, 3.1688, 6.3376], [4.7532, 4.7532, 7.922], [3.1688, 3.1688, 9.5064], [4.7532, 4.7532, 11.0908], [3.1688, 6.3376, -0.0], [4.7532, 7.922, 1.5844], [3.1688, 6.3376, 3.1688], [4.7532, 7.922, 4.7532], [3.1688, 6.3376, 6.3376], [4.7532, 7.922, 7.922], [3.1688, 6.3376, 9.5064], [4.7532, 7.922, 11.0908], [3.1688, 9.5064, -0.0], [4.7532, 11.0908, 1.5844], [3.1688, 9.5064, 3.1688], [4.7532, 11.0908, 4.7532], [3.1688, 9.5064, 6.3376], [4.7532, 11.0908, 7.922], [3.1688, 9.5064, 9.5064], [4.7532, 11.0908, 11.0908], [6.3376, -0.0, -0.0], [7.922, 1.5844, 1.5844], [6.3376, -0.0, 3.1688], [7.922, 1.5844, 4.7532], [6.3376, -0.0, 6.3376], [7.922, 1.5844, 7.922], [6.3376, -0.0, 9.5064], [7.922, 1.5844, 11.0908], [6.3376, 3.1688, -0.0], [7.922, 4.7532, 1.5844], [6.3376, 3.1688, 3.1688], [7.922, 4.7532, 4.7532], [6.3376, 3.1688, 6.3376], [7.922, 4.7532, 7.922], [6.3376, 3.1688, 9.5064], [7.922, 4.7532, 11.0908], [6.3376, 6.3376, -0.0], [7.922, 7.922, 1.5844], [6.3376, 6.3376, 3.1688], [7.922, 7.922, 4.7532], [6.3376, 6.3376, 6.3376], [7.922, 7.922, 7.922], [6.3376, 6.3376, 9.5064], [7.922, 7.922, 11.0908], [6.3376, 9.5064, -0.0], [7.922, 11.0908, 1.5844], [6.3376, 9.5064, 3.1688], [7.922, 11.0908, 4.7532], [6.3376, 9.5064, 6.3376], [7.922, 11.0908, 7.922], [6.3376, 9.5064, 9.5064], [7.922, 11.0908, 11.0908], [9.5064, -0.0, -0.0], [11.0908, 1.5844, 1.5844], [9.5064, -0.0, 3.1688], [11.0908, 1.5844, 4.7532], [9.5064, -0.0, 6.3376], [11.0908, 1.5844, 7.922], [9.5064, -0.0, 9.5064], [11.0908, 1.5844, 11.0908], [9.5064, 3.1688, -0.0], [11.0908, 4.7532, 1.5844], [9.5064, 3.1688, 3.1688], [11.0908, 4.7532, 4.7532], [9.5064, 3.1688, 6.3376], [11.0908, 4.7532, 7.922], [9.5064, 3.1688, 9.5064], [11.0908, 4.7532, 11.0908], [9.5064, 6.3376, -0.0], [11.0908, 7.922, 1.5844], [9.5064, 6.3376, 3.1688], [11.0908, 7.922, 4.7532], [9.5064, 6.3376, 6.3376], [11.0908, 7.922, 7.922], [9.5064, 6.3376, 9.5064], [11.0908, 7.922, 11.0908], [9.5064, 9.5064, -0.0], [11.0908, 11.0908, 1.5844], [9.5064, 9.5064, 3.1688], [11.0908, 11.0908, 4.7532], [9.5064, 9.5064, 6.3376], [11.0908, 11.0908, 7.922], [9.5064, 9.5064, 9.5064], [11.0908, 11.0908, 11.0908]]}}, {"cell": "grain with one Zr", "site": "in place of one W, 14 neighbours at 2.79–3.18 Å and the next at 4.49", "energy_from_the_grain_eV": 0.0, "k_mesh": [6, 6, 6], "energy_eV": -1324651.4938867358, "stress_GPa": [[-0.6338, 0.0, -0.0], [0.0, -0.6338, 0.0], [-0.0, 0.0, -0.6338]], "total_site_moment_bohr_magnetons": 0.0, "start_made_by": "relaxation in the learned potential PET-OMat", "start_angstrom": {"symbols": ["Zr", "W", "W", "W", "W", "W", "W", "W", "W", "W", "W", "W", "W", "W", "W", "W", "W", "W", "W", "W", "W", "W", "W", "W", "W", "W", "W", "W", "W", "W", "W", "W", "W", "W", "W", "W", "W", "W", "W", "W", "W", "W", "W", "W", "W", "W", "W", "W", "W", "W", "W", "W", "W", "W", "W", "W", "W", "W", "W", "W", "W", "W", "W", "W", "W", "W", "W", "W", "W", "W", "W", "W", "W", "W", "W", "W", "W", "W", "W", "W", "W", "W", "W", "W", "W", "W", "W", "W", "W", "W", "W", "W", "W", "W", "W", "W", "W", "W", "W", "W", "W", "W", "W", "W", "W", "W", "W", "W", "W", "W", "W", "W", "W", "W", "W", "W", "W", "W", "W", "W", "W", "W", "W", "W", "W", "W", "W", "W"], "cell": [[12.6752, 0.0, 0.0], [0.0, 12.6752, 0.0], [0.0, 0.0, 12.6752]], "positions": [[0.000457, 0.001355, 0.004553], [1.607843, 1.608741, 1.611939], [0.000457, 0.001355, 3.185788], [1.585833, 1.586731, 4.764312], [0.000457, 0.001355, 6.342153], [1.585833, 1.586731, 7.919994], [0.000457, 0.001355, 9.498518], [1.607843, 1.608741, 11.072367], [0.000457, 3.18259, 0.004553], [1.585833, 4.761114, 1.589928], [0.000457, 3.176505, 3.179702], [1.585541, 4.755446, 4.758643], [0.000457, 3.171272, 6.342153], [1.585541, 4.755446, 7.925662], [0.000457, 3.176505, 9.504603], [1.585833, 4.761114, 11.094377], [0.000457, 6.338955, 0.004553], [1.585833, 7.916797, 1.589928], [0.000457, 6.338955, 3.17447], [1.585541, 7.922465, 4.758643], [0.000457, 6.338955, 6.342153], [1.585541, 7.922465, 7.925662], [0.000457, 6.338955, 9.509836], [1.585833, 7.916797, 11.094377], [0.000457, 9.495321, 0.004553], [1.607843, 11.069169, 1.611939], [0.000457, 9.501406, 3.179702], [1.585833, 11.09118, 4.764312], [0.000457, 9.506638, 6.342153], [1.585833, 11.09118, 7.919994], [0.000457, 9.501406, 9.504603], [1.607843, 11.069169, 11.072367], [3.181692, 0.001355, 0.004553], [4.760216, 1.586731, 1.589928], [3.175607, 0.001355, 3.179702], [4.754548, 1.586439, 4.758643], [3.170374, 0.001355, 6.342153], [4.754548, 1.586439, 7.925662], [3.175607, 0.001355, 9.504603], [4.760216, 1.586731, 11.094377], [3.175607, 3.176505, 0.004553], [4.754548, 4.755446, 1.589637], [3.168332, 3.16923, 3.172427], [4.754662, 4.755561, 4.758758], [3.170123, 3.171022, 6.342153], [4.754662, 4.755561, 7.925548], [3.168332, 3.16923, 9.511878], [4.754548, 4.755446, 11.094669], [3.170374, 6.338955, 0.004553], [4.754548, 7.922465, 1.589637], [3.170123, 6.338955, 3.174219], [4.754662, 7.92235, 4.758758], [3.169984, 6.338955, 6.342153], [4.754662, 7.92235, 7.925548], [3.170123, 6.338955, 9.510087], [4.754548, 7.922465, 11.094669], [3.175607, 9.501406, 0.004553], [4.760216, 11.09118, 1.589928], [3.168332, 9.508681, 3.172427], [4.754548, 11.091471, 4.758643], [3.170123, 9.506889, 6.342153], [4.754548, 11.091471, 7.925662], [3.168332, 9.508681, 9.511878], [4.760216, 11.09118, 11.094377], [6.338057, 0.001355, 0.004553], [7.915898, 1.586731, 1.589928], [6.338057, 0.001355, 3.17447], [7.921567, 1.586439, 4.758643], [6.338057, 0.001355, 6.342153], [7.921567, 1.586439, 7.925662], [6.338057, 0.001355, 9.509836], [7.915898, 1.586731, 11.094377], [6.338057, 3.171272, 0.004553], [7.921567, 4.755446, 1.589637], [6.338057, 3.171022, 3.174219], [7.921452, 4.755561, 4.758758], [6.338057, 3.170882, 6.342153], [7.921452, 4.755561, 7.925548], [6.338057, 3.171022, 9.510087], [7.921567, 4.755446, 11.094669], [6.338057, 6.338955, 0.004553], [7.921567, 7.922465, 1.589637], [6.338057, 6.338955, 3.17408], [7.921452, 7.92235, 4.758758], [6.338057, 6.338955, 6.342153], [7.921452, 7.92235, 7.925548], [6.338057, 6.338955, 9.510226], [7.921567, 7.922465, 11.094669], [6.338057, 9.506638, 0.004553], [7.915898, 11.09118, 1.589928], [6.338057, 9.506889, 3.174219], [7.921567, 11.091471, 4.758643], [6.338057, 9.507029, 6.342153], [7.921567, 11.091471, 7.925662], [6.338057, 9.506889, 9.510087], [7.915898, 11.09118, 11.094377], [9.494422, 0.001355, 0.004553], [11.068271, 1.608741, 1.611939], [9.500508, 0.001355, 3.179702], [11.090282, 1.586731, 4.764312], [9.50574, 0.001355, 6.342153], [11.090282, 1.586731, 7.919994], [9.500508, 0.001355, 9.504603], [11.068271, 1.608741, 11.072367], [9.500508, 3.176505, 0.004553], [11.090282, 4.761114, 1.589928], [9.507783, 3.16923, 3.172427], [11.090573, 4.755446, 4.758643], [9.505991, 3.171022, 6.342153], [11.090573, 4.755446, 7.925662], [9.507783, 3.16923, 9.511878], [11.090282, 4.761114, 11.094377], [9.50574, 6.338955, 0.004553], [11.090282, 7.916797, 1.589928], [9.505991, 6.338955, 3.174219], [11.090573, 7.922465, 4.758643], [9.50613, 6.338955, 6.342153], [11.090573, 7.922465, 7.925662], [9.505991, 6.338955, 9.510087], [11.090282, 7.916797, 11.094377], [9.500508, 9.501406, 0.004553], [11.068271, 11.069169, 1.611939], [9.507783, 9.508681, 3.172427], [11.090282, 11.09118, 4.764312], [9.505991, 9.506889, 6.342153], [11.090282, 11.09118, 7.919994], [9.507783, 9.508681, 9.511878], [11.068271, 11.069169, 11.072367]]}, "relaxed_by_dft_angstrom": {"symbols": ["Zr", "W", "W", "W", "W", "W", "W", "W", "W", "W", "W", "W", "W", "W", "W", "W", "W", "W", "W", "W", "W", "W", "W", "W", "W", "W", "W", "W", "W", "W", "W", "W", "W", "W", "W", "W", "W", "W", "W", "W", "W", "W", "W", "W", "W", "W", "W", "W", "W", "W", "W", "W", "W", "W", "W", "W", "W", "W", "W", "W", "W", "W", "W", "W", "W", "W", "W", "W", "W", "W", "W", "W", "W", "W", "W", "W", "W", "W", "W", "W", "W", "W", "W", "W", "W", "W", "W", "W", "W", "W", "W", "W", "W", "W", "W", "W", "W", "W", "W", "W", "W", "W", "W", "W", "W", "W", "W", "W", "W", "W", "W", "W", "W", "W", "W", "W", "W", "W", "W", "W", "W", "W", "W", "W", "W", "W", "W", "W"], "cell": [[12.6752, 0.0, 0.0], [0.0, 12.6752, 0.0], [0.0, 0.0, 12.6752]], "positions": [[0.000457, 0.001355, 0.004553], [1.609972, 1.61087, 1.614068], [0.000457, 0.001355, 3.186826], [1.585763, 1.586661, 4.764765], [0.000457, 0.001355, 6.342153], [1.585763, 1.586661, 7.919541], [0.000457, 0.001355, 9.497479], [1.609972, 1.61087, 11.070238], [0.000457, 3.183629, 0.004553], [1.585763, 4.761567, 1.589859], [0.000457, 3.176367, 3.179565], [1.585286, 4.755154, 4.758352], [0.000457, 3.171144, 6.342153], [1.585286, 4.755154, 7.925954], [0.000457, 3.176367, 9.504741], [1.585763, 4.761567, 11.094447], [0.000457, 6.338955, 0.004553], [1.585763, 7.916343, 1.589859], [0.000457, 6.338955, 3.174342], [1.585286, 7.922756, 4.758352], [0.000457, 6.338955, 6.342153], [1.585286, 7.922756, 7.925954], [0.000457, 6.338955, 9.509964], [1.585763, 7.916343, 11.094447], [0.000457, 9.494282, 0.004553], [1.609972, 11.06704, 1.614068], [0.000457, 9.501543, 3.179565], [1.585763, 11.091249, 4.764765], [0.000457, 9.506767, 6.342153], [1.585763, 11.091249, 7.919541], [0.000457, 9.501543, 9.504741], [1.609972, 11.06704, 11.070238], [3.182731, 0.001355, 0.004553], [4.760669, 1.586661, 1.589859], [3.175469, 0.001355, 3.179565], [4.754256, 1.586184, 4.758352], [3.170246, 0.001355, 6.342153], [4.754256, 1.586184, 7.925954], [3.175469, 0.001355, 9.504741], [4.760669, 1.586661, 11.094447], [3.175469, 3.176367, 0.004553], [4.754256, 4.755154, 1.589382], [3.168839, 3.169737, 3.172934], [4.75475, 4.755648, 4.758846], [3.170232, 3.17113, 6.342153], [4.75475, 4.755648, 7.92546], [3.168839, 3.169737, 9.511371], [4.754256, 4.755154, 11.094924], [3.170246, 6.338955, 0.004553], [4.754256, 7.922756, 1.589382], [3.170232, 6.338955, 3.174328], [4.75475, 7.922262, 4.758846], [3.171027, 6.338955, 6.342153], [4.75475, 7.922262, 7.92546], [3.170232, 6.338955, 9.509978], [4.754256, 7.922756, 11.094924], [3.175469, 9.501543, 0.004553], [4.760669, 11.091249, 1.589859], [3.168839, 9.508174, 3.172934], [4.754256, 11.091727, 4.758352], [3.170232, 9.50678, 6.342153], [4.754256, 11.091727, 7.925954], [3.168839, 9.508174, 9.511371], [4.760669, 11.091249, 11.094447], [6.338057, 0.001355, 0.004553], [7.915445, 1.586661, 1.589859], [6.338057, 0.001355, 3.174342], [7.921858, 1.586184, 4.758352], [6.338057, 0.001355, 6.342153], [7.921858, 1.586184, 7.925954], [6.338057, 0.001355, 9.509964], [7.915445, 1.586661, 11.094447], [6.338057, 3.171144, 0.004553], [7.921858, 4.755154, 1.589382], [6.338057, 3.17113, 3.174328], [7.921364, 4.755648, 4.758846], [6.338057, 3.171926, 6.342153], [7.921364, 4.755648, 7.92546], [6.338057, 3.17113, 9.509978], [7.921858, 4.755154, 11.094924], [6.338057, 6.338955, 0.004553], [7.921858, 7.922756, 1.589382], [6.338057, 6.338955, 3.175123], [7.921364, 7.922262, 4.758846], [6.338057, 6.338955, 6.342153], [7.921364, 7.922262, 7.92546], [6.338057, 6.338955, 9.509183], [7.921858, 7.922756, 11.094924], [6.338057, 9.506767, 0.004553], [7.915445, 11.091249, 1.589859], [6.338057, 9.50678, 3.174328], [7.921858, 11.091727, 4.758352], [6.338057, 9.505985, 6.342153], [7.921858, 11.091727, 7.925954], [6.338057, 9.50678, 9.509978], [7.915445, 11.091249, 11.094447], [9.493384, 0.001355, 0.004553], [11.066142, 1.61087, 1.614068], [9.500645, 0.001355, 3.179565], [11.090351, 1.586661, 4.764765], [9.505868, 0.001355, 6.342153], [11.090351, 1.586661, 7.919541], [9.500645, 0.001355, 9.504741], [11.066142, 1.61087, 11.070238], [9.500645, 3.176367, 0.004553], [11.090351, 4.761567, 1.589859], [9.507276, 3.169737, 3.172934], [11.090828, 4.755154, 4.758352], [9.505882, 3.17113, 6.342153], [11.090828, 4.755154, 7.925954], [9.507276, 3.169737, 9.511371], [11.090351, 4.761567, 11.094447], [9.505868, 6.338955, 0.004553], [11.090351, 7.916343, 1.589859], [9.505882, 6.338955, 3.174328], [11.090828, 7.922756, 4.758352], [9.505087, 6.338955, 6.342153], [11.090828, 7.922756, 7.925954], [9.505882, 6.338955, 9.509978], [11.090351, 7.916343, 11.094447], [9.500645, 9.501543, 0.004553], [11.066142, 11.06704, 1.614068], [9.507276, 9.508174, 3.172934], [11.090351, 11.091249, 4.764765], [9.505882, 9.50678, 6.342153], [11.090351, 11.091249, 7.919541], [9.507276, 9.508174, 9.511371], [11.066142, 11.06704, 11.070238]]}}, {"cell": "clean Σ3(111) tilt boundary", "k_mesh": [5, 5, 2], "energy_eV": -998118.0298213629, "stress_GPa": [[3.2011, 0.0045, -0.0], [0.0045, 3.2063, 0.0], [-0.0, 0.0, 0.6049]], "total_site_moment_bohr_magnetons": 0.0, "start_made_by": "relaxation in the learned potential PET-OMat", "start_angstrom": {"symbols": ["W", "W", "W", "W", "W", "W", "W", "W", "W", "W", "W", "W", "W", "W", "W", "W", "W", "W", "W", "W", "W", "W", "W", "W", "W", "W", "W", "W", "W", "W", "W", "W", "W", "W", "W", "W", "W", "W", "W", "W", "W", "W", "W", "W", "W", "W", "W", "W", "W", "W", "W", "W", "W", "W", "W", "W", "W", "W", "W", "W", "W", "W", "W", "W", "W", "W", "W", "W", "W", "W", "W", "W", "W", "W", "W", "W", "W", "W", "W", "W", "W", "W", "W", "W", "W", "W", "W", "W", "W", "W", "W", "W", "W", "W", "W", "W"], "cell": [[8.96272, -0.0, -0.0], [4.48136, 7.761943, -0.0], [-2.24068, 1.293657, 22.683283]], "positions": [[3.373783, 1.951391, 17.48035], [5.614534, 3.245007, 18.725477], [7.855053, 4.538757, 19.48855], [3.374066, 1.951228, 20.377689], [5.614447, 3.245057, 21.345914], [7.854928, 4.538829, 22.229298], [1.132801, 0.657908, 0.478503], [3.373283, 1.95168, 1.361887], [5.613664, 3.245509, 2.330112], [1.132676, 0.65798, 3.219251], [3.373195, 1.95173, 3.982324], [5.613946, 3.245346, 5.227451], [5.614208, 3.245195, 16.236951], [3.373164, 4.539063, 15.473301], [3.37325, 1.951699, 14.583852], [5.613972, 3.245331, 13.614098], [3.37338, 4.538938, 12.741907], [3.373524, 1.95154, 11.819066], [5.614205, 3.245197, 10.888735], [1.132989, 0.657799, 9.965894], [3.373757, 1.951406, 9.093703], [5.614479, 3.245039, 8.123949], [1.133206, 0.657674, 7.2345], [3.373521, 1.951542, 6.47085], [5.614463, 5.832362, 17.48035], [7.855214, 7.125979, 18.725477], [10.095733, 8.419729, 19.48855], [5.614745, 5.832199, 20.377689], [7.855127, 7.126029, 21.345914], [10.095608, 8.419801, 22.229298], [3.373481, 4.538879, 0.478503], [5.613963, 5.832651, 1.361887], [7.854344, 7.126481, 2.330112], [3.373356, 4.538952, 3.219251], [5.613875, 5.832702, 3.982324], [7.854626, 7.126318, 5.227451], [7.854888, 7.126167, 16.236951], [5.613844, 8.420034, 15.473301], [5.61393, 5.83267, 14.583852], [7.854652, 7.126303, 13.614098], [5.61406, 8.419909, 12.741907], [5.614204, 5.832512, 11.819066], [7.854885, 7.126169, 10.888735], [3.373669, 4.538771, 9.965894], [5.614437, 5.832377, 9.093703], [7.855159, 7.12601, 8.123949], [3.373886, 4.538646, 7.2345], [5.614201, 5.832514, 6.47085], [-1.107577, 1.951391, 17.48035], [1.133174, 3.245007, 18.725477], [3.373693, 4.538757, 19.48855], [-1.107294, 1.951228, 20.377689], [1.133087, 3.245057, 21.345914], [3.373568, 4.538829, 22.229298], [5.614161, 0.657908, 0.478503], [7.854642, 1.95168, 1.361887], [10.095024, 3.245509, 2.330112], [5.614036, 0.65798, 3.219251], [7.854555, 1.95173, 3.982324], [10.095306, 3.245346, 5.227451], [1.132848, 3.245195, 16.236951], [7.854524, 4.539063, 15.473301], [7.85461, 1.951699, 14.583852], [1.132612, 3.245331, 13.614098], [7.85474, 4.538938, 12.741907], [7.854884, 1.95154, 11.819066], [1.132845, 3.245197, 10.888735], [5.614349, 0.657799, 9.965894], [7.855117, 1.951406, 9.093703], [1.133119, 3.245039, 8.123949], [5.614566, 0.657674, 7.2345], [7.854881, 1.951542, 6.47085], [1.133103, 5.832362, 17.48035], [3.373854, 7.125979, 18.725477], [5.614373, 8.419729, 19.48855], [1.133386, 5.832199, 20.377689], [3.373767, 7.126029, 21.345914], [5.614248, 8.419801, 22.229298], [7.854841, 4.538879, 0.478503], [10.095322, 5.832651, 1.361887], [12.335704, 7.126481, 2.330112], [7.854716, 4.538952, 3.219251], [10.095235, 5.832702, 3.982324], [12.335986, 7.126318, 5.227451], [3.373528, 7.126167, 16.236951], [10.095204, 8.420034, 15.473301], [10.09529, 5.83267, 14.583852], [3.373292, 7.126303, 13.614098], [10.09542, 8.419909, 12.741907], [10.095564, 5.832512, 11.819066], [3.373525, 7.126169, 10.888735], [7.855029, 4.538771, 9.965894], [10.095797, 5.832377, 9.093703], [3.373799, 7.12601, 8.123949], [7.855245, 4.538646, 7.2345], [10.095561, 5.832514, 6.47085]]}, "relaxed_by_dft_angstrom": {"symbols": ["W", "W", "W", "W", "W", "W", "W", "W", "W", "W", "W", "W", "W", "W", "W", "W", "W", "W", "W", "W", "W", "W", "W", "W", "W", "W", "W", "W", "W", "W", "W", "W", "W", "W", "W", "W", "W", "W", "W", "W", "W", "W", "W", "W", "W", "W", "W", "W", "W", "W", "W", "W", "W", "W", "W", "W", "W", "W", "W", "W", "W", "W", "W", "W", "W", "W", "W", "W", "W", "W", "W", "W", "W", "W", "W", "W", "W", "W", "W", "W", "W", "W", "W", "W", "W", "W", "W", "W", "W", "W", "W", "W", "W", "W", "W", "W"], "cell": [[8.96272, 0.0, 0.0], [4.48136, 7.761943, 0.0], [-2.24068, 1.293657, 22.683283]], "positions": [[3.37345, 1.951583, 17.48807], [5.614173, 3.245215, 18.728719], [7.8549, 4.538845, 19.471028], [3.373553, 1.951524, 20.388191], [5.614162, 3.245222, 21.335154], [7.854886, 4.538853, 22.244527], [1.132843, 0.657884, 0.463274], [3.373567, 1.951516, 1.372647], [5.614177, 3.245213, 2.31961], [1.132829, 0.657892, 3.236773], [3.373556, 1.951522, 3.979082], [5.61428, 3.245154, 5.219731], [5.614155, 3.245226, 16.237531], [3.373458, 4.538893, 15.479676], [3.373469, 1.951572, 14.577424], [5.614112, 3.245251, 13.626086], [3.373487, 4.538876, 12.730171], [3.373558, 1.951521, 11.828872], [5.614171, 3.245217, 10.878929], [1.132883, 0.657861, 9.97763], [3.373617, 1.951486, 9.081715], [5.614261, 3.245165, 8.130377], [1.132911, 0.657844, 7.228125], [3.373575, 1.951511, 6.47027], [5.61413, 5.832555, 17.48807], [7.854853, 7.126187, 18.728719], [10.09558, 8.419817, 19.471028], [5.614233, 5.832495, 20.388191], [7.854842, 7.126193, 21.335154], [10.095566, 8.419825, 22.244527], [3.373523, 4.538855, 0.463274], [5.614247, 5.832487, 1.372647], [7.854857, 7.126185, 2.31961], [3.373509, 4.538863, 3.236773], [5.614236, 5.832494, 3.979082], [7.85496, 7.126125, 5.219731], [7.854835, 7.126198, 16.237531], [5.614138, 8.419864, 15.479676], [5.614149, 5.832544, 14.577424], [7.854792, 7.126222, 13.626086], [5.614167, 8.419848, 12.730171], [5.614238, 5.832492, 11.828872], [7.854851, 7.126188, 10.878929], [3.373563, 4.538832, 9.97763], [5.614297, 5.832458, 9.081715], [7.854941, 7.126136, 8.130377], [3.373591, 4.538816, 7.228125], [5.614255, 5.832483, 6.47027], [-1.10791, 1.951583, 17.48807], [1.132813, 3.245215, 18.728719], [3.37354, 4.538845, 19.471028], [-1.107807, 1.951524, 20.388191], [1.132802, 3.245222, 21.335154], [3.373526, 4.538853, 22.244527], [5.614203, 0.657884, 0.463274], [7.854927, 1.951516, 1.372647], [10.095537, 3.245213, 2.31961], [5.614189, 0.657892, 3.236773], [7.854916, 1.951522, 3.979082], [10.09564, 3.245154, 5.219731], [1.132795, 3.245226, 16.237531], [7.854818, 4.538893, 15.479676], [7.854829, 1.951572, 14.577424], [1.132752, 3.245251, 13.626086], [7.854847, 4.538876, 12.730171], [7.854918, 1.951521, 11.828872], [1.132811, 3.245217, 10.878929], [5.614243, 0.657861, 9.97763], [7.854977, 1.951486, 9.081715], [1.132901, 3.245165, 8.130377], [5.614271, 0.657844, 7.228125], [7.854935, 1.951511, 6.47027], [1.13277, 5.832555, 17.48807], [3.373493, 7.126187, 18.728719], [5.61422, 8.419817, 19.471028], [1.132873, 5.832495, 20.388191], [3.373482, 7.126193, 21.335154], [5.614206, 8.419825, 22.244527], [7.854883, 4.538855, 0.463274], [10.095607, 5.832487, 1.372647], [12.336217, 7.126185, 2.31961], [7.854869, 4.538863, 3.236773], [10.095596, 5.832494, 3.979082], [12.33632, 7.126125, 5.219731], [3.373475, 7.126198, 16.237531], [10.095498, 8.419864, 15.479676], [10.095509, 5.832544, 14.577424], [3.373432, 7.126222, 13.626086], [10.095527, 8.419848, 12.730171], [10.095598, 5.832492, 11.828872], [3.373491, 7.126188, 10.878929], [7.854923, 4.538832, 9.97763], [10.095657, 5.832458, 9.081715], [3.373581, 7.126136, 8.130377], [7.854951, 4.538816, 7.228125], [10.095615, 5.832483, 6.47027]]}}, {"cell": "Σ3(111) tilt boundary with one Zr", "site": "in place of one W, 0.0 Å from site 3, 14 neighbours at 2.93–3.29 Å and the next at 4.48", "energy_from_the_grain_eV": -0.948, "k_mesh": [5, 5, 2], "energy_eV": -991916.492617766, "stress_GPa": [[2.2777, 0.0025, 0.0016], [0.0025, 2.2806, -0.0009], [0.0016, -0.0009, -0.8391]], "total_site_moment_bohr_magnetons": 0.0, "start_made_by": "relaxation in the learned potential PET-OMat", "start_angstrom": {"symbols": ["W", "W", "W", "W", "W", "W", "W", "W", "W", "W", "W", "W", "W", "W", "W", "W", "W", "W", "W", "W", "W", "W", "W", "W", "W", "W", "W", "W", "W", "W", "W", "W", "W", "W", "W", "W", "W", "W", "W", "W", "W", "W", "W", "W", "W", "W", "W", "W", "W", "W", "W", "W", "W", "W", "W", "W", "W", "W", "W", "Zr", "W", "W", "W", "W", "W", "W", "W", "W", "W", "W", "W", "W", "W", "W", "W", "W", "W", "W", "W", "W", "W", "W", "W", "W", "W", "W", "W", "W", "W", "W", "W", "W", "W", "W", "W", "W"], "cell": [[8.96272, 0.0, 0.0], [4.48136, 7.761943, 0.0], [-2.24068, 1.293657, 22.683283]], "positions": [[3.374794, 1.955248, 17.490524], [5.615482, 3.248961, 18.728952], [7.855797, 4.542768, 19.463908], [3.374741, 1.95528, 20.382397], [5.614766, 3.248798, 21.328298], [7.855762, 4.542788, 22.238105], [1.133866, 0.65874, 0.449072], [3.378353, 1.953194, 1.360849], [5.61512, 3.259075, 2.298717], [1.13373, 0.660423, 3.219908], [3.419344, 1.929527, 3.970258], [5.616471, 3.269042, 5.223985], [5.614402, 3.249636, 16.242802], [3.374045, 4.543246, 15.489956], [3.374382, 1.955486, 14.589574], [5.615005, 3.249277, 13.638233], [3.373653, 4.542242, 12.743861], [3.375201, 1.955014, 11.845888], [5.615279, 3.250128, 10.897795], [1.133963, 0.658708, 10.000559], [3.378575, 1.953065, 9.103021], [5.615124, 3.258923, 8.161274], [1.133267, 0.659919, 7.254856], [3.417853, 1.930389, 6.488526], [5.615389, 5.83627, 17.490648], [7.856109, 7.129842, 18.728952], [10.096644, 8.423644, 19.465811], [5.616358, 5.83571, 20.383831], [7.855893, 7.130544, 21.328298], [10.097607, 8.423088, 22.234308], [3.377139, 4.544204, 0.449072], [5.615025, 5.83648, 1.365953], [7.84717, 7.125099, 2.298717], [3.375614, 4.54348, 3.219908], [5.615534, 5.836186, 3.980879], [7.839215, 7.118946, 5.223985], [7.854985, 7.130441, 16.242802], [5.614508, 8.423842, 15.489956], [5.614977, 5.836507, 14.588939], [7.855599, 7.130098, 13.638233], [5.615182, 8.424684, 12.743861], [5.615364, 5.836283, 11.846033], [7.854998, 7.129435, 10.897795], [3.377216, 4.544135, 10.000559], [5.615239, 5.836356, 9.098266], [7.847305, 7.125172, 8.161274], [3.375817, 4.544132, 7.254856], [5.614566, 5.836745, 6.478658], [-1.106514, 1.955178, 17.490648], [1.134056, 3.248938, 18.728661], [3.374481, 4.5429, 19.46554], [-1.106588, 1.956424, 20.383889], [1.134004, 3.24897, 21.328264], [3.374639, 4.543638, 22.234149], [5.615359, 0.661658, 0.451261], [7.851743, 1.95327, 1.361099], [10.096659, 3.249007, 2.27409], [5.614875, 0.661938, 3.229692], [7.811425, 1.929299, 3.970784], [10.096583, 3.249051, 5.224783], [1.13323, 3.249416, 16.242236], [7.855048, 4.543202, 15.489988], [7.855545, 1.955465, 14.589641], [1.13367, 3.249163, 13.638815], [7.856841, 4.542167, 12.743942], [7.855543, 1.95488, 11.846006], [1.133939, 3.249007, 10.89368], [5.615324, 0.661678, 9.997909], [7.851867, 1.953102, 9.103184], [1.133697, 3.249148, 8.18544], [5.614453, 0.66218, 7.243315], [7.811823, 1.930525, 6.488804], [1.134201, 5.83621, 17.490648], [3.374782, 7.129884, 18.729459], [5.615025, 8.423636, 19.46554], [1.133086, 5.835651, 20.383889], [3.374384, 7.130113, 21.328322], [5.614465, 8.42313, 22.234149], [7.853004, 4.544381, 0.448912], [10.096343, 5.84103, 1.361099], [12.345906, 7.125033, 2.298886], [7.854766, 4.543364, 3.219711], [10.096943, 5.887932, 3.970784], [12.35534, 7.119586, 5.224056], [3.37391, 7.130388, 16.243056], [10.095935, 8.424053, 15.489778], [10.096342, 5.836639, 14.589641], [3.37444, 7.130081, 13.638394], [10.096588, 8.423677, 12.745076], [10.096849, 5.836934, 11.846006], [3.375757, 7.129322, 10.897678], [7.853291, 4.544216, 10.000748], [10.096549, 5.841005, 9.103184], [3.382784, 7.125264, 8.161174], [7.853387, 4.54416, 7.255486], [10.09608, 5.886974, 6.488804]]}, "relaxed_by_dft_angstrom": {"symbols": ["W", "W", "W", "W", "W", "W", "W", "W", "W", "W", "W", "W", "W", "W", "W", "W", "W", "W", "W", "W", "W", "W", "W", "W", "W", "W", "W", "W", "W", "W", "W", "W", "W", "W", "W", "W", "W", "W", "W", "W", "W", "W", "W", "W", "W", "W", "W", "W", "W", "W", "W", "W", "W", "W", "W", "W", "W", "W", "W", "Zr", "W", "W", "W", "W", "W", "W", "W", "W", "W", "W", "W", "W", "W", "W", "W", "W", "W", "W", "W", "W", "W", "W", "W", "W", "W", "W", "W", "W", "W", "W", "W", "W", "W", "W", "W", "W"], "cell": [[8.96272, 0.0, 0.0], [4.48136, 7.761943, 0.0], [-2.24068, 1.293657, 22.683283]], "positions": [[3.374693, 1.955307, 17.491812], [5.615513, 3.24881, 18.726948], [7.856011, 4.542645, 19.457913], [3.374575, 1.955375, 20.37604], [5.61432, 3.248429, 21.324322], [7.856038, 4.54263, 22.234394], [1.13399, 0.659702, 0.443257], [3.379326, 1.952632, 1.352466], [5.615249, 3.261711, 2.290941], [1.133941, 0.660143, 3.208226], [3.424513, 1.926543, 3.965493], [5.61536, 3.271856, 5.223796], [5.615529, 3.25032, 16.244474], [3.374761, 4.543302, 15.497507], [3.374502, 1.955417, 14.593581], [5.614804, 3.249055, 13.641893], [3.372656, 4.541779, 12.749207], [3.374869, 1.955205, 11.850601], [5.614963, 3.250821, 10.905479], [1.13362, 0.65951, 10.006058], [3.3797, 1.952416, 9.110571], [5.614998, 3.260699, 8.168764], [1.133662, 0.660051, 7.2637], [3.422715, 1.927582, 6.491226], [5.614667, 5.836686, 17.489453], [7.856256, 7.129892, 18.726948], [10.096717, 8.423602, 19.458844], [5.616915, 5.835388, 20.377421], [7.85599, 7.131115, 21.324322], [10.097814, 8.422969, 22.226323], [3.376368, 4.543615, 0.443257], [5.615381, 5.836274, 1.359212], [7.844952, 7.123669, 2.290941], [3.375962, 4.543437, 3.208226], [5.615371, 5.83628, 3.974258], [7.836221, 7.118501, 5.223796], [7.854957, 7.129122, 16.244474], [5.614817, 8.423193, 15.497507], [5.614923, 5.836538, 14.588285], [7.85569, 7.130383, 13.641893], [5.615084, 8.425778, 12.749207], [5.614928, 5.836535, 11.851414], [7.854239, 7.129362, 10.905479], [3.37635, 4.544032, 10.006058], [5.615041, 5.83647, 9.104134], [7.845703, 7.124393, 8.168764], [3.375902, 4.543725, 7.2637], [5.615068, 5.836455, 6.482429], [-1.107417, 1.95494, 17.490714], [1.133752, 3.249115, 18.725719], [3.374693, 4.542657, 19.458505], [-1.106517, 1.957161, 20.377018], [1.134914, 3.248444, 21.323945], [3.374669, 4.543882, 22.226332], [5.615376, 0.661648, 0.445513], [7.851421, 1.952623, 1.352535], [10.096717, 3.248974, 2.282449], [5.61531, 0.661686, 3.204427], [7.806225, 1.926529, 3.965427], [10.096384, 3.249166, 5.227327], [1.13303, 3.249532, 16.243463], [7.855206, 4.543111, 15.496475], [7.855404, 1.955337, 14.591954], [1.133705, 3.249142, 13.642367], [7.857294, 4.541905, 12.748847], [7.855138, 1.955157, 11.850589], [1.133526, 3.249245, 10.898674], [5.615022, 0.661852, 10.004897], [7.850399, 1.952372, 9.110412], [1.133736, 3.249124, 8.178236], [5.615055, 0.661834, 7.266551], [7.807422, 1.927524, 6.491232], [1.133956, 5.837112, 17.490714], [3.374331, 7.130144, 18.729917], [5.615342, 8.423575, 19.458505], [1.132482, 5.835222, 20.377018], [3.374591, 7.129994, 21.324127], [5.614269, 8.422983, 22.226332], [7.854341, 4.54361, 0.443453], [10.096741, 5.841632, 1.352535], [12.348439, 7.12357, 2.290959], [7.854637, 4.543439, 3.208131], [10.096741, 5.89382, 3.965427], [12.356923, 7.118672, 5.223835], [3.374972, 7.129774, 16.246369], [10.096531, 8.423709, 15.496259], [10.096382, 5.836826, 14.591954], [3.374154, 7.130247, 13.642847], [10.096202, 8.423899, 12.749853], [10.096405, 5.837145, 11.850589], [3.375606, 7.129408, 10.905655], [7.853663, 4.544001, 10.006078], [10.096448, 5.842643, 9.110412], [3.384355, 7.124357, 8.168816], [7.854208, 4.543686, 7.263573], [10.096479, 5.892285, 6.491232]]}}, {"cell": "Σ3(111) tilt boundary with one Zr", "site": "in place of one W, 0.3 Å from site 2, 13 neighbours at 2.75–3.37 Å and the next at 3.70", "energy_from_the_grain_eV": -0.626, "k_mesh": [5, 5, 2], "energy_eV": -991916.1916252422, "stress_GPa": [[2.2087, 0.002, 0.0006], [0.002, 2.2111, -0.0003], [0.0006, -0.0003, 0.1323]], "total_site_moment_bohr_magnetons": 0.0, "start_made_by": "relaxation in the learned potential PET-OMat", "start_angstrom": {"symbols": ["W", "W", "W", "W", "W", "W", "W", "W", "W", "Zr", "W", "W", "W", "W", "W", "W", "W", "W", "W", "W", "W", "W", "W", "W", "W", "W", "W", "W", "W", "W", "W", "W", "W", "W", "W", "W", "W", "W", "W", "W", "W", "W", "W", "W", "W", "W", "W", "W", "W", "W", "W", "W", "W", "W", "W", "W", "W", "W", "W", "W", "W", "W", "W", "W", "W", "W", "W", "W", "W", "W", "W", "W", "W", "W", "W", "W", "W", "W", "W", "W", "W", "W", "W", "W", "W", "W", "W", "W", "W", "W", "W", "W", "W", "W", "W", "W"], "cell": [[8.96272, 0.0, 0.0], [4.48136, 7.761943, 0.0], [-2.24068, 1.293657, 22.683283]], "positions": [[3.375076, 1.955013, 17.489091], [5.620932, 3.245754, 18.729971], [7.857712, 4.540923, 19.472235], [3.376645, 1.956191, 20.386483], [5.615197, 3.249066, 21.333449], [7.857975, 4.544441, 22.243679], [1.135993, 0.660507, 0.451347], [3.36172, 1.945645, 1.381632], [5.617208, 3.247904, 2.267851], [1.136139, 0.660422, 3.506477], [3.469622, 2.007164, 3.99814], [5.616837, 3.248119, 5.18156], [5.612631, 3.250547, 16.239593], [3.372491, 4.543893, 15.482774], [3.37266, 1.956328, 14.581259], [5.61332, 3.25015, 13.628753], [3.373206, 4.543481, 12.734035], [3.373033, 1.956468, 11.833491], [5.613397, 3.250105, 10.88057], [1.132092, 0.662759, 9.988788], [3.371581, 1.955881, 9.086293], [5.613337, 3.25014, 8.117493], [1.131604, 0.663039, 7.243086], [3.346848, 1.942226, 6.476269], [5.615818, 5.836094, 17.489091], [7.857795, 7.12893, 18.729116], [10.099033, 8.423005, 19.472235], [5.615584, 5.834147, 20.386483], [7.857965, 7.128831, 21.331564], [10.096117, 8.421018, 22.243679], [3.377219, 4.541163, 0.448147], [5.617254, 5.852345, 1.381632], [7.87861, 7.116913, 2.319736], [3.368049, 4.546457, 3.219806], [5.617928, 5.728139, 3.99814], [7.904015, 7.102245, 5.232558], [7.853672, 7.13131, 16.239536], [5.612765, 8.425098, 15.483649], [5.613472, 5.837529, 14.581259], [7.854113, 7.131055, 13.629973], [5.613259, 8.424814, 12.735261], [5.613538, 5.837136, 11.833491], [7.854862, 7.130623, 10.884958], [3.375516, 4.542146, 9.982594], [5.613319, 5.838686, 9.086293], [7.857209, 7.129268, 8.144499], [3.377196, 4.541176, 7.23407], [5.61278, 5.866934, 6.476269], [-1.106411, 1.955158, 17.491789], [1.132084, 3.245676, 18.730273], [3.376356, 4.541661, 19.463719], [-1.104786, 1.954222, 20.405381], [1.137494, 3.249081, 21.33362], [3.376808, 4.541399, 22.24225], [5.617307, 0.661106, 0.448088], [7.872778, 1.945651, 1.381947], [10.0988, 3.27108, 2.320275], [5.617627, 0.650974, 3.219349], [7.766062, 2.007263, 3.99848], [10.096754, 3.303767, 5.232638], [1.1322, 3.250484, 16.240088], [7.853617, 4.54361, 15.483088], [7.853998, 1.956493, 14.581563], [1.13198, 3.25034, 13.630267], [7.853814, 4.543464, 12.734252], [7.854026, 1.956478, 11.83371], [1.132097, 3.250898, 10.884973], [5.613391, 0.666112, 9.982661], [7.855058, 1.955881, 9.086505], [1.131815, 3.2541, 8.144522], [5.612728, 0.668985, 7.234234], [7.879269, 1.941904, 6.476884], [1.134172, 5.836187, 17.489077], [3.376575, 7.13325, 18.730273], [5.616229, 8.423098, 19.472164], [1.137849, 5.834064, 20.386442], [3.376332, 7.126862, 21.33362], [5.619967, 8.42094, 22.243364], [7.857491, 4.541218, 0.448088], [10.09875, 5.835114, 1.372009], [12.319294, 7.117088, 2.320275], [7.866426, 4.546007, 3.219349], [10.098257, 5.835399, 3.994339], [12.289963, 7.102516, 5.232638], [3.37247, 7.130746, 16.240088], [10.094659, 8.425208, 15.483088], [10.094512, 5.837561, 14.581787], [3.372486, 7.131008, 13.630267], [10.094884, 8.425111, 12.734252], [10.09499, 5.837285, 11.834482], [3.37206, 7.130628, 10.884973], [7.851198, 4.542107, 9.982661], [10.094741, 5.837429, 9.089958], [3.369147, 7.129271, 8.144522], [7.848377, 4.541244, 7.234234], [10.094253, 5.837711, 6.48237]]}, "relaxed_by_dft_angstrom": {"symbols": ["W", "W", "W", "W", "W", "W", "W", "W", "W", "Zr", "W", "W", "W", "W", "W", "W", "W", "W", "W", "W", "W", "W", "W", "W", "W", "W", "W", "W", "W", "W", "W", "W", "W", "W", "W", "W", "W", "W", "W", "W", "W", "W", "W", "W", "W", "W", "W", "W", "W", "W", "W", "W", "W", "W", "W", "W", "W", "W", "W", "W", "W", "W", "W", "W", "W", "W", "W", "W", "W", "W", "W", "W", "W", "W", "W", "W", "W", "W", "W", "W", "W", "W", "W", "W", "W", "W", "W", "W", "W", "W", "W", "W", "W", "W", "W", "W"], "cell": [[8.96272, 0.0, 0.0], [4.48136, 7.761943, 0.0], [-2.24068, 1.293657, 22.683283]], "positions": [[3.374852, 1.952065, 17.489054], [5.625812, 3.242937, 18.724722], [7.857562, 4.542321, 19.477605], [3.376212, 1.959456, 20.379678], [5.613733, 3.249911, 21.332462], [7.857464, 4.544261, 22.239247], [1.135394, 0.660853, 0.457233], [3.353288, 1.941467, 1.38106], [5.616818, 3.24813, 2.244549], [1.135362, 0.660871, 3.569183], [3.48737, 2.018768, 3.998254], [5.615617, 3.248823, 5.133743], [5.609345, 3.252444, 16.238189], [3.373738, 4.543172, 15.482204], [3.372941, 1.955365, 14.581529], [5.61359, 3.249994, 13.626486], [3.373514, 4.543302, 12.735118], [3.373071, 1.955739, 11.835371], [5.61371, 3.249924, 10.883649], [1.13235, 0.66261, 9.994372], [3.373427, 1.956303, 9.090379], [5.613677, 3.249943, 8.098976], [1.132444, 0.662555, 7.266376], [3.333183, 1.932904, 6.47661], [5.61826, 5.837762, 17.489054], [7.856895, 7.12945, 18.728953], [10.097747, 8.422436, 19.477605], [5.612539, 5.832888, 20.379678], [7.857308, 7.129211, 21.332626], [10.096018, 8.421551, 22.239247], [3.376072, 4.541825, 0.446134], [5.616656, 5.861736, 1.38106], [7.87867, 7.116878, 2.320068], [3.365495, 4.547932, 3.206127], [5.616753, 5.706967, 3.998254], [7.911089, 7.098161, 5.241732], [7.855344, 7.130345, 16.239988], [5.61259, 8.4252, 15.488314], [5.614446, 5.837767, 14.581529], [7.855079, 7.130498, 13.633591], [5.612909, 8.425015, 12.737503], [5.614188, 5.837467, 11.835371], [7.856488, 7.129684, 10.889444], [3.380293, 4.539388, 9.981188], [5.613877, 5.836877, 9.090379], [7.861072, 7.127038, 8.154707], [3.379788, 4.53968, 7.227932], [5.61402, 5.883429, 6.47661], [-1.106979, 1.955487, 17.504536], [1.126087, 3.242282, 18.725745], [3.375774, 4.541997, 19.452833], [-1.105307, 1.954522, 20.400236], [1.138315, 3.249882, 21.332918], [3.376023, 4.541853, 22.234177], [5.616805, 0.660833, 0.44602], [7.880273, 1.941323, 1.38091], [10.098017, 3.272743, 2.320146], [5.616618, 0.648949, 3.205837], [7.74597, 2.018863, 3.998178], [10.096342, 3.31249, 5.241611], [1.137122, 3.253401, 16.239501], [7.854086, 4.541683, 15.486603], [7.854551, 1.956174, 14.58703], [1.132551, 3.250643, 13.630876], [7.853916, 4.54233, 12.736347], [7.854371, 1.956278, 11.8362], [1.132434, 3.252428, 10.889334], [5.61383, 0.670855, 9.981186], [7.854474, 1.956219, 9.090949], [1.132563, 3.257599, 8.154636], [5.61408, 0.670032, 7.228688], [7.894592, 1.933056, 6.476458], [1.130991, 5.838023, 17.486363], [3.376516, 7.140141, 18.725745], [5.616983, 8.422663, 19.478102], [1.139674, 5.83301, 20.379323], [3.376049, 7.12575, 21.332918], [5.618836, 8.421593, 22.239702], [7.857477, 4.541789, 0.44602], [10.09816, 5.835455, 1.366804], [12.317462, 7.116934, 2.320146], [7.867675, 4.547893, 3.205837], [10.09788, 5.835616, 3.994017], [12.282203, 7.098511, 5.241611], [3.372405, 7.125025, 16.239501], [10.096562, 8.425766, 15.486603], [10.094359, 5.837649, 14.580373], [3.372508, 7.130362, 13.630876], [10.095917, 8.425589, 12.736347], [10.094779, 5.837407, 11.832324], [3.370904, 7.129571, 10.889334], [7.847309, 4.539355, 9.981186], [10.095211, 5.837157, 9.087244], [3.36649, 7.126874, 8.154636], [7.848148, 4.53955, 7.228688], [10.095212, 5.837157, 6.485434]]}}, {"cell": "clean Σ5(310) tilt boundary", "k_mesh": [4, 3, 2], "energy_eV": -1122879.6833611936, "stress_GPa": [[5.3505, -0.0, -0.0], [-0.0, 3.3657, -0.0], [-0.0, -0.0, 0.2856]], "total_site_moment_bohr_magnetons": 0.0, "start_made_by": "relaxation in the learned potential PET-OMat", "start_angstrom": {"symbols": ["W", "W", "W", "W", "W", "W", "W", "W", "W", "W", "W", "W", "W", "W", "W", "W", "W", "W", "W", "W", "W", "W", "W", "W", "W", "W", "W", "W", "W", "W", "W", "W", "W", "W", "W", "W", "W", "W", "W", "W", "W", "W", "W", "W", "W", "W", "W", "W", "W", "W", "W", "W", "W", "W", "W", "W", "W", "W", "W", "W", "W", "W", "W", "W", "W", "W", "W", "W", "W", "W", "W", "W", "W", "W", "W", "W", "W", "W", "W", "W", "W", "W", "W", "W", "W", "W", "W", "W", "W", "W", "W", "W", "W", "W", "W", "W", "W", "W", "W", "W", "W", "W", "W", "W", "W", "W", "W", "W"], "cell": [[9.5064, 0.0, 0.0], [0.0, 10.020625, -0.0], [0.0, 0.0, 18.675206]], "positions": [[2.373036, 4.049415, 14.532093], [3.667235, 2.016267, 15.774028], [3.725442, 5.015273, 16.673245], [2.123932, 3.023642, 17.701114], [0.545757, 0.999343, 0.038928], [3.714557, 4.023416, 1.012449], [2.123932, 1.999118, 2.02547], [2.141042, 5.017799, 3.053339], [3.667235, 3.006492, 3.952556], [1.078836, 2.016267, 13.290159], [2.605029, 0.00496, 12.390942], [2.622139, 3.023642, 11.363073], [1.031514, 0.999343, 10.350052], [8.953514, 9.033728, 9.376531], [2.622139, 1.999118, 8.363511], [1.020629, 0.007487, 7.335642], [1.078836, 3.006492, 6.436425], [2.373036, 0.973344, 5.19449], [3.957436, 9.059728, 14.532093], [5.251635, 7.02658, 15.774028], [5.309842, 0.00496, 16.673245], [3.708332, 8.033954, 17.701114], [2.130157, 6.009656, 0.038928], [5.298957, 9.033728, 1.012449], [3.708332, 7.00943, 2.02547], [3.725442, 0.007487, 3.053339], [5.251635, 8.016805, 3.952556], [2.663236, 7.02658, 13.290159], [4.189429, 5.015273, 12.390942], [4.206539, 8.033954, 11.363073], [2.615914, 6.009656, 10.350052], [1.031514, 4.023416, 9.376531], [4.206539, 7.00943, 8.363511], [2.605029, 5.017799, 7.335642], [2.663236, 8.016805, 6.436425], [3.957436, 5.983657, 5.19449], [5.541836, 4.049415, 14.532093], [6.836035, 2.016267, 15.774028], [6.894242, 5.015273, 16.673245], [5.292732, 3.023642, 17.701114], [3.714557, 0.999343, 0.038928], [6.883357, 4.023416, 1.012449], [5.292732, 1.999118, 2.02547], [5.309842, 5.017799, 3.053339], [6.836035, 3.006492, 3.952556], [4.247636, 2.016267, 13.290159], [5.773829, 0.00496, 12.390942], [5.790939, 3.023642, 11.363073], [4.200314, 0.999343, 10.350052], [2.615914, 9.033728, 9.376531], [5.790939, 1.999118, 8.363511], [4.189429, 0.007487, 7.335642], [4.247636, 3.006492, 6.436425], [5.541836, 0.973344, 5.19449], [7.126236, 9.059728, 14.532093], [8.420435, 7.02658, 15.774028], [8.478642, 0.00496, 16.673245], [6.877132, 8.033954, 17.701114], [5.298957, 6.009656, 0.038928], [8.467757, 9.033728, 1.012449], [6.877132, 7.00943, 2.02547], [6.894242, 0.007487, 3.053339], [8.420435, 8.016805, 3.952556], [5.832036, 7.02658, 13.290159], [7.358229, 5.015273, 12.390942], [7.375339, 8.033954, 11.363073], [5.784714, 6.009656, 10.350052], [4.200314, 4.023416, 9.376531], [7.375339, 7.00943, 8.363511], [5.773829, 5.017799, 7.335642], [5.832036, 8.016805, 6.436425], [7.126236, 5.983657, 5.19449], [8.710636, 4.049415, 14.532093], [0.498435, 2.016267, 15.774028], [0.556642, 5.015273, 16.673245], [8.461532, 3.023642, 17.701114], [6.883357, 0.999343, 0.038928], [0.545757, 4.023416, 1.012449], [8.461532, 1.999118, 2.02547], [8.478642, 5.017799, 3.053339], [0.498435, 3.006492, 3.952556], [7.416436, 2.016267, 13.290159], [8.942629, 0.00496, 12.390942], [8.959739, 3.023642, 11.363073], [7.369114, 0.999343, 10.350052], [5.784714, 9.033728, 9.376531], [8.959739, 1.999118, 8.363511], [7.358229, 0.007487, 7.335642], [7.416436, 3.006492, 6.436425], [8.710636, 0.973344, 5.19449], [0.788636, 9.059728, 14.532093], [2.082835, 7.02658, 15.774028], [2.141042, 0.00496, 16.673245], [0.539532, 8.033954, 17.701114], [8.467757, 6.009656, 0.038928], [2.130157, 9.033728, 1.012449], [0.539532, 7.00943, 2.02547], [0.556642, 0.007487, 3.053339], [2.082835, 8.016805, 3.952556], [9.000836, 7.02658, 13.290159], [1.020629, 5.015273, 12.390942], [1.037739, 8.033954, 11.363073], [8.953514, 6.009656, 10.350052], [7.369114, 4.023416, 9.376531], [1.037739, 7.00943, 8.363511], [8.942629, 5.017799, 7.335642], [9.000836, 8.016805, 6.436425], [0.788636, 5.983657, 5.19449]]}, "relaxed_by_dft_angstrom": {"symbols": ["W", "W", "W", "W", "W", "W", "W", "W", "W", "W", "W", "W", "W", "W", "W", "W", "W", "W", "W", "W", "W", "W", "W", "W", "W", "W", "W", "W", "W", "W", "W", "W", "W", "W", "W", "W", "W", "W", "W", "W", "W", "W", "W", "W", "W", "W", "W", "W", "W", "W", "W", "W", "W", "W", "W", "W", "W", "W", "W", "W", "W", "W", "W", "W", "W", "W", "W", "W", "W", "W", "W", "W", "W", "W", "W", "W", "W", "W", "W", "W", "W", "W", "W", "W", "W", "W", "W", "W", "W", "W", "W", "W", "W", "W", "W", "W", "W", "W", "W", "W", "W", "W", "W", "W", "W", "W", "W", "W"], "cell": [[9.5064, 0.0, 0.0], [0.0, 10.020625, 0.0], [0.0, 0.0, 18.675206]], "positions": [[2.373036, 4.037517, 14.532093], [3.594431, 2.003115, 15.765223], [3.662428, 5.007804, 16.67887], [2.076861, 3.022158, 17.704202], [0.490946, 1.002311, 0.036377], [3.659746, 4.020448, 1.015001], [2.076861, 2.000601, 2.022382], [2.078028, 5.025268, 3.047714], [3.594431, 3.019645, 3.961361], [1.15164, 2.003115, 13.298964], [2.668043, -0.002508, 12.385317], [2.66921, 3.022158, 11.359985], [1.086325, 1.002311, 10.352604], [9.008325, 9.030761, 9.37398], [2.66921, 2.000601, 8.366599], [1.083643, 0.014955, 7.341267], [1.15164, 3.019645, 6.42762], [2.373036, 0.985242, 5.19449], [3.957436, 9.047829, 14.532093], [5.178831, 7.013427, 15.765223], [5.246828, -0.002508, 16.67887], [3.661261, 8.032471, 17.704202], [2.075346, 6.012623, 0.036377], [5.244146, 9.030761, 1.015001], [3.661261, 7.010914, 2.022382], [3.662428, 0.014955, 3.047714], [5.178831, 8.029957, 3.961361], [2.73604, 7.013427, 13.298964], [4.252443, 5.007804, 12.385317], [4.25361, 8.032471, 11.359985], [2.670725, 6.012623, 10.352604], [1.086325, 4.020448, 9.37398], [4.25361, 7.010914, 8.366599], [2.668043, 5.025268, 7.341267], [2.73604, 8.029957, 6.42762], [3.957436, 5.995555, 5.19449], [5.541836, 4.037517, 14.532093], [6.763231, 2.003115, 15.765223], [6.831228, 5.007804, 16.67887], [5.245661, 3.022158, 17.704202], [3.659746, 1.002311, 0.036377], [6.828546, 4.020448, 1.015001], [5.245661, 2.000601, 2.022382], [5.246828, 5.025268, 3.047714], [6.763231, 3.019645, 3.961361], [4.32044, 2.003115, 13.298964], [5.836843, -0.002508, 12.385317], [5.83801, 3.022158, 11.359985], [4.255125, 1.002311, 10.352604], [2.670725, 9.030761, 9.37398], [5.83801, 2.000601, 8.366599], [4.252443, 0.014955, 7.341267], [4.32044, 3.019645, 6.42762], [5.541836, 0.985242, 5.19449], [7.126236, 9.047829, 14.532093], [8.347631, 7.013427, 15.765223], [8.415628, -0.002508, 16.67887], [6.830061, 8.032471, 17.704202], [5.244146, 6.012623, 0.036377], [8.412946, 9.030761, 1.015001], [6.830061, 7.010914, 2.022382], [6.831228, 0.014955, 3.047714], [8.347631, 8.029957, 3.961361], [5.90484, 7.013427, 13.298964], [7.421243, 5.007804, 12.385317], [7.42241, 8.032471, 11.359985], [5.839525, 6.012623, 10.352604], [4.255125, 4.020448, 9.37398], [7.42241, 7.010914, 8.366599], [5.836843, 5.025268, 7.341267], [5.90484, 8.029957, 6.42762], [7.126236, 5.995555, 5.19449], [8.710636, 4.037517, 14.532093], [0.425631, 2.003115, 15.765223], [0.493628, 5.007804, 16.67887], [8.414461, 3.022158, 17.704202], [6.828546, 1.002311, 0.036377], [0.490946, 4.020448, 1.015001], [8.414461, 2.000601, 2.022382], [8.415628, 5.025268, 3.047714], [0.425631, 3.019645, 3.961361], [7.48924, 2.003115, 13.298964], [9.005643, -0.002508, 12.385317], [9.00681, 3.022158, 11.359985], [7.423925, 1.002311, 10.352604], [5.839525, 9.030761, 9.37398], [9.00681, 2.000601, 8.366599], [7.421243, 0.014955, 7.341267], [7.48924, 3.019645, 6.42762], [8.710636, 0.985242, 5.19449], [0.788636, 9.047829, 14.532093], [2.010031, 7.013427, 15.765223], [2.078028, -0.002508, 16.67887], [0.492461, 8.032471, 17.704202], [8.412946, 6.012623, 0.036377], [2.075346, 9.030761, 1.015001], [0.492461, 7.010914, 2.022382], [0.493628, 0.014955, 3.047714], [2.010031, 8.029957, 3.961361], [9.07364, 7.013427, 13.298964], [1.083643, 5.007804, 12.385317], [1.08481, 8.032471, 11.359985], [9.008325, 6.012623, 10.352604], [7.423925, 4.020448, 9.37398], [1.08481, 7.010914, 8.366599], [9.005643, 5.025268, 7.341267], [9.07364, 8.029957, 6.42762], [0.788636, 5.995555, 5.19449]]}}, {"cell": "Σ5(310) tilt boundary with one Zr", "site": "in place of one W, 0.1 Å from site 2, 14 neighbours at 2.74–3.39 Å and the next at 4.17", "energy_from_the_grain_eV": -0.661, "k_mesh": [4, 3, 2], "energy_eV": -1116677.8685846434, "stress_GPa": [[4.656, 0.0, 0.0156], [0.0, 2.7503, 0.0], [0.0156, 0.0, -0.7804]], "total_site_moment_bohr_magnetons": 0.0, "start_made_by": "relaxation in the learned potential PET-OMat", "start_angstrom": {"symbols": ["W", "W", "W", "W", "W", "W", "W", "W", "W", "W", "W", "W", "W", "W", "W", "W", "W", "W", "W", "W", "W", "W", "W", "W", "W", "W", "W", "W", "W", "W", "W", "W", "W", "W", "W", "W", "W", "W", "W", "W", "W", "W", "W", "W", "W", "W", "W", "W", "W", "W", "W", "W", "W", "W", "W", "W", "W", "W", "W", "W", "W", "W", "W", "W", "W", "W", "W", "W", "W", "W", "W", "Zr", "W", "W", "W", "W", "W", "W", "W", "W", "W", "W", "W", "W", "W", "W", "W", "W", "W", "W", "W", "W", "W", "W", "W", "W", "W", "W", "W", "W", "W", "W", "W", "W", "W", "W", "W", "W"], "cell": [[9.5064, 0.0, 0.0], [0.0, 10.020625, 0.0], [0.0, 0.0, 18.675206]], "positions": [[2.374177, 4.041101, 14.537868], [3.598147, 2.005658, 15.769876], [3.667139, 5.010787, 16.679619], [2.082553, 3.023688, 17.700617], [0.498356, 1.0067, 0.038253], [3.663516, 4.022757, 1.014474], [2.083851, 2.01014, 2.024664], [2.082768, 5.031014, 3.047493], [3.599536, 3.019684, 3.965928], [1.150207, 2.005658, 13.305861], [2.664953, 0.000383, 12.394593], [2.6658, 3.023688, 11.37512], [1.08302, 1.0056, 10.361673], [9.004404, 9.032549, 9.385778], [2.664502, 2.01014, 8.375867], [1.080946, 0.017647, 7.348675], [1.148818, 3.019684, 6.434604], [2.374177, 0.993295, 5.200265], [3.957823, 9.052821, 14.537637], [5.180981, 7.018216, 15.768574], [5.251018, 0.000393, 16.681176], [3.666254, 8.037392, 17.705489], [2.082389, 6.016713, 0.034317], [5.250349, 9.032549, 1.014753], [3.669324, 7.016759, 2.020379], [3.667408, 0.017647, 3.051856], [5.17332, 8.03844, 3.971303], [2.734044, 7.017825, 13.306728], [4.248616, 5.011042, 12.397358], [4.250288, 8.038073, 11.371435], [2.665964, 6.016713, 10.366214], [1.084837, 4.022757, 9.386057], [4.239195, 7.020622, 8.387851], [2.665586, 5.031014, 7.353038], [2.727332, 8.03625, 6.436736], [3.942431, 6.008045, 5.193486], [5.542056, 4.038264, 14.53727], [6.767017, 2.004474, 15.768962], [6.835905, 5.011196, 16.674541], [5.249119, 3.02387, 17.703241], [3.665334, 1.0056, 0.038857], [6.829956, 4.016908, 0.998176], [5.251163, 1.994214, 2.019225], [5.227503, 5.010021, 3.006722], [6.775858, 3.008989, 3.950066], [4.317346, 2.005135, 13.305839], [5.833356, 0.001052, 12.395886], [5.835323, 3.024004, 11.373898], [4.249997, 1.0067, 10.362277], [2.664832, 9.036178, 9.384802], [5.832612, 1.993886, 8.383831], [4.247048, 0.022935, 7.350228], [4.32271, 3.030575, 6.43503], [5.540605, 0.991233, 5.197214], [7.127377, 9.053481, 14.537868], [8.351065, 7.018572, 15.766204], [8.421398, 0.001052, 16.679851], [6.834762, 8.036258, 17.705199], [5.250265, 6.018272, 0.027503], [8.419445, 9.033965, 1.009503], [6.839883, 7.013092, 2.021971], [6.835391, 0.014041, 3.05017], [8.402151, 8.066181, 3.940142], [5.90369, 7.018572, 13.309533], [7.418849, 5.011196, 12.401196], [7.419991, 8.036258, 11.370537], [5.837194, 6.020466, 10.380473], [4.252703, 4.024428, 9.389563], [7.414871, 7.013092, 8.378559], [5.809676, 5.014812, 7.430778], [5.852603, 8.066181, 6.46039], [7.127377, 5.896234, 5.200265], [8.712698, 4.038264, 14.538466], [0.431008, 2.005135, 15.769899], [0.499738, 5.011042, 16.678378], [8.41943, 3.024004, 17.701838], [6.834054, 1.001959, 0.035698], [0.49565, 4.024428, 1.010968], [8.422141, 1.993886, 2.0167], [8.445078, 5.014812, 2.969752], [0.425644, 3.030575, 3.965501], [7.487737, 2.004474, 13.306775], [9.003736, 0.000393, 12.394561], [9.005634, 3.02387, 11.372496], [7.420699, 1.001959, 10.364833], [5.835308, 9.033965, 9.391028], [9.003591, 1.994214, 8.381305], [7.419363, 0.014041, 7.35036], [7.478896, 3.008989, 6.450465], [8.714149, 0.991233, 5.203316], [0.790531, 9.052821, 14.538099], [2.01431, 7.017825, 15.76901], [2.083401, 0.000383, 16.681143], [0.498065, 8.038073, 17.704302], [8.417559, 6.020466, 0.020058], [2.083521, 9.036178, 1.015729], [0.509158, 7.020622, 2.01268], [0.501306, 0.022935, 3.050303], [2.021022, 8.03625, 3.963796], [9.073773, 7.018216, 13.307164], [1.081215, 5.010787, 12.396117], [1.082099, 8.037392, 11.370248], [9.004488, 6.018272, 10.373027], [7.424797, 4.016908, 9.402355], [1.079029, 7.016759, 8.380152], [9.027251, 5.010021, 7.393809], [9.081434, 8.03844, 6.429229], [0.805923, 6.008045, 5.207045]]}, "relaxed_by_dft_angstrom": {"symbols": ["W", "W", "W", "W", "W", "W", "W", "W", "W", "W", "W", "W", "W", "W", "W", "W", "W", "W", "W", "W", "W", "W", "W", "W", "W", "W", "W", "W", "W", "W", "W", "W", "W", "W", "W", "W", "W", "W", "W", "W", "W", "W", "W", "W", "W", "W", "W", "W", "W", "W", "W", "W", "W", "W", "W", "W", "W", "W", "W", "W", "W", "W", "W", "W", "W", "W", "W", "W", "W", "W", "W", "Zr", "W", "W", "W", "W", "W", "W", "W", "W", "W", "W", "W", "W", "W", "W", "W", "W", "W", "W", "W", "W", "W", "W", "W", "W", "W", "W", "W", "W", "W", "W", "W", "W", "W", "W", "W", "W"], "cell": [[9.5064, 0.0, 0.0], [0.0, 10.020625, 0.0], [0.0, 0.0, 18.675206]], "positions": [[2.374177, 4.039965, 14.537868], [3.589044, 2.004819, 15.76913], [3.660939, 5.010733, 16.680095], [2.074665, 3.024975, 17.699985], [0.488734, 1.008115, 0.039934], [3.654422, 4.023697, 1.014767], [2.072063, 2.008003, 2.026018], [2.074561, 5.032545, 3.046221], [3.58942, 3.02064, 3.965151], [1.15931, 2.004819, 13.306607], [2.671648, -0.000559, 12.395337], [2.673689, 3.024975, 11.375751], [1.092079, 1.005208, 10.361086], [9.01256, 9.03238, 9.387559], [2.67629, 2.008003, 8.374513], [1.088276, 0.017911, 7.348973], [1.158933, 3.02064, 6.43538], [2.374177, 0.991679, 5.200265], [3.956835, 9.053239, 14.537851], [5.17246, 7.017916, 15.766256], [5.243933, -8e-06, 16.680768], [3.65797, 8.037978, 17.70423], [2.072841, 6.01795, 0.032378], [5.242194, 9.03238, 1.012972], [3.658778, 7.016017, 2.018189], [3.660077, 0.017911, 3.051558], [5.168836, 8.035776, 3.969592], [2.74221, 7.016741, 13.308568], [4.25393, 5.010081, 12.396941], [4.258011, 8.039227, 11.372733], [2.675512, 6.01795, 10.368153], [1.093931, 4.023697, 9.385764], [4.250084, 7.020727, 8.387078], [2.673792, 5.032545, 7.35431], [2.738965, 8.036368, 6.43484], [3.936598, 6.000125, 5.1928], [5.541987, 4.037573, 14.536469], [6.75733, 2.004285, 15.768174], [6.829657, 5.011548, 16.673822], [5.241106, 3.023989, 17.701691], [3.656275, 1.005208, 0.039445], [6.820522, 4.015021, 0.997058], [5.240903, 1.991778, 2.018288], [5.223171, 5.011199, 3.009747], [6.763283, 3.00514, 3.94841], [4.326635, 2.005319, 13.306364], [5.839785, 0.001416, 12.397365], [5.844251, 3.024872, 11.375452], [4.259619, 1.008115, 10.360597], [2.673729, 9.035197, 9.383725], [5.841087, 1.993138, 8.383464], [4.253623, 0.023248, 7.349212], [4.337926, 3.040977, 6.428402], [5.537992, 0.990058, 5.196947], [7.127377, 9.049619, 14.537868], [8.343599, 7.01912, 15.765114], [8.414968, 0.001416, 16.678372], [6.826622, 8.038009, 17.700698], [5.241593, 6.018221, 0.026709], [8.412192, 9.034868, 1.00706], [6.829411, 7.012422, 2.01594], [6.827984, 0.015227, 3.05185], [8.390439, 8.073054, 3.937686], [5.911155, 7.01912, 13.310623], [7.425096, 5.011548, 12.401915], [7.428132, 8.038009, 11.375038], [5.846423, 6.022775, 10.384048], [4.262171, 4.02575, 9.388455], [7.425343, 7.012422, 8.38459], [5.819599, 5.016864, 7.441564], [5.864315, 8.073054, 6.462844], [7.127377, 5.884408, 5.200265], [8.712766, 4.037573, 14.539267], [0.421719, 2.005319, 15.769373], [0.494424, 5.010081, 16.678796], [8.410502, 3.024872, 17.700285], [6.824967, 1.001725, 0.03556], [0.486183, 4.02575, 1.012076], [8.413667, 1.993138, 2.017066], [8.435154, 5.016864, 2.958967], [0.410428, 3.040977, 3.972129], [7.497423, 2.004285, 13.307563], [9.010821, -8e-06, 12.394969], [9.013648, 3.023989, 11.374046], [7.429786, 1.001725, 10.364971], [5.842562, 9.034868, 9.393471], [9.01385, 1.991778, 8.382242], [7.42677, 0.015227, 7.348681], [7.491471, 3.00514, 6.452121], [8.716762, 0.990058, 5.203583], [0.791518, 9.053239, 14.537886], [2.006143, 7.016741, 15.767169], [2.076705, -0.000559, 16.680399], [0.490343, 8.039227, 17.703004], [8.408331, 6.022775, 0.016483], [2.074624, 9.035197, 1.016805], [0.498269, 7.020727, 2.013453], [0.494731, 0.023248, 3.051319], [2.009389, 8.036368, 3.965691], [9.082294, 7.017916, 13.309481], [1.087415, 5.010733, 12.395642], [1.090384, 8.037978, 11.371507], [9.01316, 6.018221, 10.373822], [7.434232, 4.015021, 9.403473], [1.089576, 7.016017, 8.382342], [9.031582, 5.011199, 7.390784], [9.085918, 8.035776, 6.430938], [0.811756, 6.000125, 5.207731]]}}, {"cell": "Σ5(310) tilt boundary with one Zr", "site": "in place of one W, 0.2 Å from site 1, with like sites only 2.57 Å apart, 13 neighbours at 2.60–3.34 Å and the next at 3.83", "energy_from_the_grain_eV": -0.186, "k_mesh": [4, 3, 2], "energy_eV": -1116677.398224839, "stress_GPa": [[4.717, 0.1776, 0.0939], [0.1776, 2.6843, 0.4446], [0.0939, 0.4446, -0.6018]], "total_site_moment_bohr_magnetons": 0.0, "start_made_by": "relaxation in the learned potential PET-OMat", "start_angstrom": {"symbols": ["W", "W", "W", "W", "W", "W", "W", "W", "W", "W", "W", "W", "W", "W", "W", "W", "W", "W", "W", "W", "W", "W", "W", "W", "W", "W", "W", "W", "W", "W", "W", "W", "W", "W", "W", "W", "W", "W", "W", "W", "W", "W", "W", "W", "W", "W", "W", "W", "W", "W", "W", "W", "W", "W", "W", "W", "W", "W", "W", "W", "W", "W", "W", "W", "W", "W", "W", "W", "W", "W", "W", "W", "W", "W", "W", "W", "W", "W", "W", "W", "W", "W", "W", "W", "W", "W", "W", "W", "W", "W", "W", "Zr", "W", "W", "W", "W", "W", "W", "W", "W", "W", "W", "W", "W", "W", "W", "W", "W"], "cell": [[9.5064, 0.0, 0.0], [0.0, 10.020625, 0.0], [0.0, 0.0, 18.675206]], "positions": [[2.392275, 3.979101, 14.540445], [3.605434, 1.972997, 15.776045], [3.689138, 4.947951, 16.714911], [2.08211, 2.993868, 17.725149], [0.490994, 0.991032, 0.048849], [3.659939, 4.003128, 1.037111], [2.076722, 1.988297, 2.037302], [2.077492, 5.018523, 3.058086], [3.595067, 3.014823, 3.971898], [1.138678, 2.018592, 13.292063], [2.669158, 0.036034, 12.370472], [2.672738, 3.047117, 11.363651], [1.088666, 1.026251, 10.347207], [9.008331, 9.048839, 9.366964], [2.673745, 2.017141, 8.369058], [1.083628, 0.027075, 7.342246], [1.155988, 3.030656, 6.434985], [2.375642, 0.989056, 5.202632], [3.973879, 9.070703, 14.516846], [5.185606, 6.998574, 15.78597], [5.252554, -0.015753, 16.692416], [3.67368, 8.020498, 17.732195], [2.072496, 6.000168, 0.035551], [5.240203, 9.014036, 1.02052], [3.658, 6.996561, 2.039219], [3.660493, 0.007238, 3.058825], [5.178047, 8.02659, 3.966133], [2.751552, 7.084938, 13.18981], [4.261201, 5.026153, 12.392699], [4.263676, 8.057029, 11.345055], [2.674264, 6.026878, 10.34344], [1.09033, 4.038548, 9.382865], [4.258756, 7.024047, 8.368563], [2.670628, 5.035924, 7.346771], [2.740509, 8.039465, 6.430916], [3.960187, 5.9988, 5.205339], [5.551105, 4.040942, 14.541603], [6.765662, 1.997091, 15.772693], [6.824261, 4.989971, 16.700365], [5.251893, 3.003747, 17.721515], [3.657281, 0.988589, 0.050156], [6.827793, 4.005983, 1.032896], [5.245763, 1.986745, 2.03504], [5.245751, 5.01795, 3.064257], [6.763684, 3.01591, 3.970262], [4.322376, 2.013256, 13.302604], [5.841102, 0.017943, 12.38429], [5.841864, 3.043424, 11.36727], [4.260311, 1.021979, 10.352243], [2.674795, 9.051176, 9.364721], [5.841858, 2.016901, 8.370357], [4.254324, 0.027361, 7.343106], [4.325591, 3.031414, 6.434213], [5.544645, 0.989436, 5.201816], [7.12858, 9.060291, 14.537986], [8.312748, 7.002781, 15.768952], [8.415647, -0.009966, 16.688691], [6.828942, 8.018003, 17.716576], [5.243226, 5.996373, 0.056429], [8.41376, 9.016744, 1.023932], [6.827614, 7.001231, 2.035706], [6.830332, 0.008742, 3.06503], [8.347547, 8.02589, 3.966863], [5.905728, 7.033067, 13.308845], [7.430117, 5.032913, 12.403286], [7.422127, 8.050002, 11.360955], [5.845469, 6.027964, 10.359727], [4.259333, 4.036503, 9.381022], [7.426137, 7.023072, 8.369714], [5.839972, 5.036545, 7.350253], [5.909371, 8.038856, 6.430131], [7.128127, 5.997897, 5.204357], [8.722313, 4.045049, 14.543761], [0.434538, 1.987044, 15.7679], [0.451323, 4.938798, 16.744018], [8.417589, 3.009736, 17.720047], [6.827344, 0.981641, 0.051473], [0.490873, 4.003024, 1.043358], [8.41405, 1.988009, 2.033937], [8.41505, 5.017733, 3.064689], [0.42526, 3.013834, 3.973242], [7.488955, 2.023766, 13.303482], [8.999862, 0.023946, 12.366876], [9.008535, 3.048749, 11.363843], [7.425613, 1.022822, 10.352313], [5.847402, 9.049165, 9.368233], [9.009494, 2.017029, 8.368742], [7.421844, 0.026746, 7.345214], [7.493788, 3.030423, 6.433468], [8.712119, 0.987482, 5.201052], [0.76806, 9.168725, 14.48767], [1.962875, 6.926106, 15.655308], [2.081837, -0.0239, 16.695953], [0.473555, 8.023635, 17.728536], [8.404398, 5.999746, 0.060017], [2.074399, 9.015942, 1.029517], [0.491214, 6.998134, 2.038826], [0.492993, 0.007706, 3.058905], [2.008923, 8.024619, 3.96947], [9.084899, 7.060172, 13.304127], [1.095882, 5.035389, 12.411637], [1.078988, 8.06194, 11.336713], [9.012346, 6.030605, 10.360784], [7.428011, 4.037105, 9.382456], [1.087645, 7.02354, 8.366973], [9.00759, 5.036304, 7.350459], [9.077128, 8.038157, 6.430047], [0.790564, 5.995932, 5.204881]]}, "relaxed_by_dft_angstrom": {"symbols": ["W", "W", "W", "W", "W", "W", "W", "W", "W", "W", "W", "W", "W", "W", "W", "W", "W", "W", "W", "W", "W", "W", "W", "W", "W", "W", "W", "W", "W", "W", "W", "W", "W", "W", "W", "W", "W", "W", "W", "W", "W", "W", "W", "W", "W", "W", "W", "W", "W", "W", "W", "W", "W", "W", "W", "W", "W", "W", "W", "W", "W", "W", "W", "W", "W", "W", "W", "W", "W", "W", "W", "W", "W", "W", "W", "W", "W", "W", "W", "W", "W", "W", "W", "W", "W", "W", "W", "W", "W", "W", "W", "Zr", "W", "W", "W", "W", "W", "W", "W", "W", "W", "W", "W", "W", "W", "W", "W", "W"], "cell": [[9.5064, 0.0, 0.0], [0.0, 10.020625, 0.0], [0.0, 0.0, 18.675206]], "positions": [[2.413247, 3.988741, 14.534937], [3.596763, 1.96966, 15.777727], [3.682565, 4.949475, 16.714732], [2.077095, 2.993025, 17.727306], [0.486977, 0.987724, 0.050817], [3.655609, 4.002794, 1.038065], [2.073381, 1.986522, 2.039101], [2.073933, 5.015056, 3.062598], [3.590778, 3.011256, 3.973517], [1.150964, 2.020257, 13.294631], [2.675735, 0.035775, 12.370589], [2.679999, 3.050374, 11.365764], [1.095407, 1.030195, 10.346393], [9.013355, 9.05169, 9.366843], [2.677648, 2.019534, 8.368772], [1.086824, 0.029271, 7.343016], [1.159105, 3.032064, 6.43614], [2.372182, 0.988223, 5.202302], [3.970477, 9.067918, 14.530149], [5.170341, 6.98999, 15.774758], [5.2458, -0.018658, 16.692559], [3.662469, 8.016943, 17.731603], [2.068388, 5.997269, 0.042888], [5.235473, 9.013971, 1.02201], [3.652666, 6.993912, 2.041331], [3.658043, 0.004535, 3.058918], [5.174272, 8.023404, 3.965821], [2.774661, 7.081138, 13.196241], [4.271164, 5.027776, 12.398535], [4.266506, 8.059294, 11.344519], [2.678419, 6.030579, 10.343807], [1.095255, 4.041675, 9.383855], [4.26283, 7.026451, 8.3678], [2.672142, 5.038588, 7.34652], [2.746605, 8.040045, 6.430536], [3.958017, 5.996945, 5.205476], [5.564275, 4.030627, 14.534384], [6.765869, 1.992553, 15.777457], [6.820545, 4.986433, 16.698905], [5.245621, 3.003105, 17.720991], [3.653014, 0.986447, 0.050875], [6.823496, 4.006209, 1.033299], [5.24268, 1.985848, 2.035246], [5.242888, 5.01585, 3.064072], [6.761129, 3.01556, 3.969819], [4.330252, 2.008971, 13.303889], [5.848716, 0.020895, 12.377906], [5.84862, 3.04598, 11.370149], [4.263801, 1.02381, 10.351953], [2.677541, 9.053373, 9.365867], [5.845358, 2.0202, 8.37062], [4.256862, 0.030185, 7.342338], [4.32884, 3.033446, 6.434384], [5.539748, 0.99418, 5.201297], [7.127071, 9.066004, 14.532578], [8.295147, 6.996333, 15.761673], [8.410268, -0.012473, 16.691918], [6.820566, 8.017806, 17.713793], [5.238403, 5.997461, 0.055982], [8.4093, 9.015941, 1.026568], [6.822462, 6.998746, 2.033392], [6.827848, 0.003569, 3.068674], [8.346327, 8.020242, 3.966801], [5.916257, 7.042082, 13.301748], [7.43623, 5.034806, 12.400737], [7.425465, 8.053941, 11.353371], [5.849533, 6.030066, 10.35649], [4.263905, 4.038872, 9.382225], [7.4302, 7.024916, 8.366508], [5.84089, 5.038942, 7.349007], [5.916854, 8.041363, 6.424454], [7.124733, 5.994161, 5.203507], [8.738372, 4.050465, 14.54001], [0.43384, 1.98971, 15.772947], [0.444734, 4.92809, 16.754078], [8.410541, 3.006828, 17.724797], [6.822755, 0.979224, 0.053939], [0.486836, 4.001226, 1.048574], [8.409954, 1.984964, 2.035812], [8.411993, 5.015159, 3.064084], [0.422085, 3.009887, 3.976206], [7.499566, 2.022727, 13.30903], [9.006188, 0.030025, 12.362655], [9.016921, 3.053138, 11.366505], [7.43034, 1.028262, 10.350304], [5.850961, 9.051973, 9.364737], [9.01406, 2.019628, 8.368337], [7.424642, 0.029601, 7.346458], [7.496931, 3.02954, 6.432079], [8.709805, 0.985738, 5.201019], [0.759598, 9.161816, 14.470982], [1.933438, 6.917824, 15.653667], [2.074688, -0.027046, 16.696154], [0.464086, 8.0169, 17.728934], [8.397688, 6.000015, 0.060597], [2.069705, 9.0144, 1.029893], [0.485868, 6.996481, 2.041098], [0.491094, 0.00436, 3.060166], [2.007939, 8.022074, 3.972298], [9.073367, 7.071953, 13.295955], [1.103012, 5.045696, 12.412739], [1.085744, 8.063404, 11.340165], [9.017795, 6.033916, 10.359958], [7.434064, 4.040639, 9.383131], [1.091348, 7.025205, 8.367055], [9.00925, 5.039326, 7.348517], [9.082629, 8.042208, 6.427667], [0.786255, 5.997238, 5.203995]]}}, {"cell": "Σ5(310) tilt boundary with one Zr", "site": "in place of one W, 0.1 Å from site 3, 13 neighbours at 2.73–3.27 Å and the next at 3.92", "energy_from_the_grain_eV": -0.01, "k_mesh": [4, 3, 2], "energy_eV": -1116677.227357005, "stress_GPa": [[4.4303, 0.0292, 0.0585], [0.0292, 2.4403, -0.2716], [0.0585, -0.2716, -0.2969]], "total_site_moment_bohr_magnetons": 0.0, "start_made_by": "relaxation in the learned potential PET-OMat", "start_angstrom": {"symbols": ["W", "W", "W", "W", "W", "W", "W", "W", "W", "W", "W", "W", "W", "W", "W", "W", "W", "W", "W", "W", "W", "W", "W", "W", "W", "W", "W", "W", "W", "W", "W", "W", "W", "W", "W", "W", "W", "W", "W", "W", "W", "W", "W", "W", "W", "W", "W", "W", "W", "W", "W", "W", "W", "W", "W", "W", "W", "W", "W", "W", "W", "Zr", "W", "W", "W", "W", "W", "W", "W", "W", "W", "W", "W", "W", "W", "W", "W", "W", "W", "W", "W", "W", "W", "W", "W", "W", "W", "W", "W", "W", "W", "W", "W", "W", "W", "W", "W", "W", "W", "W", "W", "W", "W", "W", "W", "W", "W", "W"], "cell": [[9.5064, 0.0, 0.0], [0.0, 10.020625, 0.0], [0.0, 0.0, 18.675206]], "positions": [[2.373832, 4.038461, 14.535428], [3.597273, 2.000492, 15.766418], [3.666848, 5.003869, 16.678429], [2.081332, 3.013249, 17.703989], [0.497815, 0.993901, 0.038402], [3.665604, 4.005731, 1.012759], [2.086237, 1.993372, 2.025263], [2.081516, 5.017267, 3.042109], [3.596228, 3.026786, 3.971109], [1.148722, 2.007657, 13.302121], [2.666113, 0.00456, 12.392121], [2.66641, 3.03198, 11.36843], [1.082338, 1.011703, 10.361889], [9.004102, 9.044031, 9.377152], [2.661875, 2.012671, 8.382912], [1.084485, 0.027544, 7.355277], [1.149668, 3.033483, 6.437076], [2.378388, 0.985869, 5.202048], [3.958021, 9.049594, 14.538608], [5.181122, 7.012924, 15.765474], [5.252423, -0.005359, 16.678869], [3.668332, 8.029563, 17.708181], [2.080527, 6.004487, 0.02641], [5.234619, 9.010889, 1.008573], [3.663445, 6.994266, 2.009646], [3.652337, 0.005582, 3.057958], [5.11982, 7.955629, 3.977243], [2.733615, 7.019712, 13.301148], [4.25061, 5.016812, 12.392991], [4.252602, 8.042541, 11.364056], [2.667955, 6.025269, 10.361326], [1.081994, 4.033313, 9.385293], [4.253191, 7.027519, 8.369323], [2.654613, 5.04199, 7.363075], [2.738106, 8.038915, 6.42751], [3.950501, 5.969748, 5.207116], [5.542711, 4.038801, 14.535004], [6.766494, 1.999461, 15.767262], [6.835326, 5.002782, 16.676652], [5.250167, 3.014963, 17.700259], [3.663462, 0.994907, 0.038302], [6.83234, 4.014027, 1.012804], [5.239814, 2.008282, 2.022137], [5.244823, 5.017854, 3.039784], [6.768074, 3.048656, 3.972434], [4.317741, 2.007408, 13.302437], [5.835271, 0.005096, 12.390638], [5.835692, 3.032575, 11.369279], [4.252403, 1.011856, 10.362065], [2.667643, 9.040521, 9.381538], [5.833538, 2.015926, 8.386083], [4.247157, 0.03019, 7.354723], [4.304736, 3.045296, 6.451973], [5.493959, 1.076116, 5.262855], [7.126579, 9.050764, 14.536499], [8.349034, 7.013011, 15.765003], [8.419812, -0.005829, 16.678767], [6.83429, 8.025625, 17.705498], [5.250021, 5.998798, 0.029339], [8.427993, 9.01261, 1.010309], [6.836965, 6.994226, 2.026962], [6.839013, -0.006757, 3.151735], [8.43114, 7.939545, 3.9683], [5.902583, 7.02039, 13.301081], [7.419272, 5.0171, 12.392357], [7.420452, 8.042971, 11.363008], [5.837303, 6.025624, 10.359094], [4.251332, 4.034678, 9.388192], [7.418828, 7.028152, 8.367411], [5.829173, 5.044428, 7.355325], [5.912691, 8.051288, 6.416224], [7.128005, 5.981308, 5.20285], [8.711419, 4.038413, 14.534886], [0.428646, 2.000535, 15.766159], [0.497593, 5.003525, 16.677849], [8.417904, 3.015414, 17.698408], [6.833744, 0.994435, 0.045292], [0.492875, 4.004097, 1.011047], [8.43826, 2.014143, 2.017138], [8.420458, 5.013021, 3.036888], [0.443673, 3.03303, 3.960462], [7.486249, 2.007736, 13.301168], [9.003418, 0.004985, 12.390818], [9.003891, 3.0325, 11.368376], [7.421627, 1.011933, 10.356897], [5.83762, 9.042474, 9.37667], [9.002929, 2.015703, 8.38146], [7.420451, 0.037681, 7.332762], [7.479475, 3.044894, 6.448354], [8.768565, 1.054744, 5.243884], [0.788603, 9.050513, 14.537834], [2.010682, 7.012163, 15.761166], [2.082636, -0.007343, 16.681594], [0.495675, 8.028599, 17.706333], [8.417207, 5.999569, 0.029208], [2.077406, 9.023716, 1.015116], [0.508791, 6.991268, 2.005342], [0.508649, 0.006191, 3.065821], [2.022841, 8.016362, 3.957526], [9.071097, 7.020417, 13.301025], [1.081201, 5.016507, 12.392778], [1.082216, 8.042311, 11.364051], [9.004869, 6.025179, 10.358649], [7.420569, 4.034599, 9.385398], [1.082597, 7.025329, 8.371828], [9.001172, 5.040248, 7.352142], [9.073858, 8.045162, 6.435245], [0.796579, 5.993735, 5.198516]]}, "relaxed_by_dft_angstrom": {"symbols": ["W", "W", "W", "W", "W", "W", "W", "W", "W", "W", "W", "W", "W", "W", "W", "W", "W", "W", "W", "W", "W", "W", "W", "W", "W", "W", "W", "W", "W", "W", "W", "W", "W", "W", "W", "W", "W", "W", "W", "W", "W", "W", "W", "W", "W", "W", "W", "W", "W", "W", "W", "W", "W", "W", "W", "W", "W", "W", "W", "W", "W", "Zr", "W", "W", "W", "W", "W", "W", "W", "W", "W", "W", "W", "W", "W", "W", "W", "W", "W", "W", "W", "W", "W", "W", "W", "W", "W", "W", "W", "W", "W", "W", "W", "W", "W", "W", "W", "W", "W", "W", "W", "W", "W", "W", "W", "W", "W", "W"], "cell": [[9.5064, 0.0, 0.0], [0.0, 10.020625, 0.0], [0.0, 0.0, 18.675206]], "positions": [[2.373614, 4.036699, 14.534088], [3.593882, 1.99983, 15.767964], [3.664384, 5.003591, 16.678663], [2.076638, 3.013839, 17.702832], [0.494182, 0.995601, 0.037593], [3.660705, 4.007246, 1.011263], [2.080633, 1.995363, 2.027031], [2.078941, 5.017957, 3.040973], [3.587534, 3.025513, 3.970912], [1.152801, 2.008015, 13.302421], [2.669029, 0.004065, 12.392978], [2.669157, 3.031795, 11.370523], [1.085702, 1.012719, 10.361555], [9.006075, 9.045131, 9.377161], [2.665941, 2.015645, 8.384426], [1.086714, 0.029999, 7.354696], [1.156219, 3.038103, 6.441505], [2.372813, 0.99458, 5.207625], [3.957055, 9.04618, 14.53789], [5.17837, 7.009964, 15.765487], [5.249605, -0.005329, 16.676477], [3.661961, 8.028857, 17.705477], [2.078314, 6.005696, 0.026466], [5.231214, 9.011147, 1.004214], [3.657502, 6.994285, 2.011996], [3.653974, 0.007312, 3.058431], [5.12549, 7.957448, 3.975752], [2.738769, 7.020765, 13.301741], [4.25439, 5.016136, 12.393983], [4.256648, 8.044274, 11.364462], [2.67065, 6.025321, 10.363924], [1.084961, 4.033987, 9.387522], [4.255514, 7.02796, 8.374046], [2.660618, 5.045466, 7.365618], [2.747057, 8.037375, 6.426334], [3.948588, 5.969905, 5.20697], [5.543689, 4.035404, 14.53312], [6.762278, 1.997092, 15.767379], [6.833078, 5.001672, 16.675955], [5.245799, 3.015586, 17.69697], [3.660237, 0.995441, 0.038212], [6.829497, 4.0117, 1.010818], [5.231494, 2.012032, 2.01967], [5.242755, 5.018554, 3.038491], [6.760959, 3.049311, 3.972763], [4.321897, 2.006601, 13.303779], [5.838487, 0.004037, 12.390381], [5.838836, 3.03225, 11.370228], [4.257181, 1.01305, 10.36109], [2.671524, 9.041997, 9.381845], [5.839815, 2.01544, 8.382353], [4.245425, 0.030598, 7.355299], [4.311211, 3.051009, 6.452846], [5.4884, 1.076824, 5.272799], [7.127273, 9.048759, 14.534659], [8.343898, 7.010887, 15.764991], [8.417679, -0.006366, 16.675294], [6.82987, 8.025734, 17.701874], [5.247638, 5.999949, 0.029502], [8.429101, 9.012555, 1.004601], [6.833004, 6.995493, 2.021907], [6.838958, -0.005979, 3.155508], [8.421383, 7.931318, 3.969593], [5.907388, 7.021362, 13.302181], [7.422715, 5.017201, 12.393832], [7.42403, 8.043071, 11.362102], [5.840393, 6.026243, 10.360359], [4.254865, 4.033958, 9.390066], [7.424771, 7.0286, 8.364973], [5.833428, 5.044599, 7.36283], [5.911607, 8.042523, 6.409182], [7.129383, 5.968586, 5.210587], [8.711521, 4.036816, 14.533361], [0.423943, 1.998973, 15.767467], [0.494956, 5.003838, 16.678033], [8.414124, 3.015929, 17.695184], [6.829822, 0.993011, 0.046458], [0.490056, 4.005458, 1.00894], [8.43369, 2.016675, 2.014416], [8.417602, 5.012594, 3.035573], [0.432731, 3.033555, 3.963789], [7.490113, 2.007097, 13.301457], [9.006329, 0.004398, 12.390041], [9.006989, 3.032401, 11.369931], [7.425169, 1.012867, 10.355124], [5.841262, 9.043242, 9.373899], [9.005907, 2.015326, 8.378657], [7.419559, 0.034852, 7.324853], [7.485804, 3.052346, 6.443869], [8.771958, 1.051807, 5.248428], [0.78745, 9.05101, 14.538601], [2.007253, 7.010423, 15.758413], [2.080401, -0.006722, 16.683377], [0.491399, 8.028474, 17.704596], [8.413653, 5.998552, 0.027861], [2.076506, 9.025843, 1.016756], [0.503983, 6.992529, 2.008798], [0.501127, 0.006007, 3.064903], [2.017242, 8.015404, 3.959389], [9.076321, 7.02192, 13.302854], [1.084119, 5.016924, 12.39471], [1.085073, 8.043591, 11.365024], [9.007882, 6.025673, 10.360271], [7.425033, 4.035072, 9.386577], [1.087498, 7.025774, 8.374326], [9.005746, 5.041954, 7.355479], [9.095283, 8.040425, 6.431793], [0.790805, 5.988887, 5.195756]]}}, {"cell": "clean Σ5(210) tilt boundary", "k_mesh": [4, 5, 2], "energy_eV": -873348.3189772194, "stress_GPa": [[3.3706, -0.0, -0.0], [-0.0, 5.5311, -0.2072], [-0.0, -0.2072, -0.4242]], "total_site_moment_bohr_magnetons": 0.0, "start_made_by": "relaxation in the learned potential PET-OMat", "start_angstrom": {"symbols": ["W", "W", "W", "W", "W", "W", "W", "W", "W", "W", "W", "W", "W", "W", "W", "W", "W", "W", "W", "W", "W", "W", "W", "W", "W", "W", "W", "W", "W", "W", "W", "W", "W", "W", "W", "W", "W", "W", "W", "W", "W", "W", "W", "W", "W", "W", "W", "W", "W", "W", "W", "W", "W", "W", "W", "W", "W", "W", "W", "W", "W", "W", "W", "W", "W", "W", "W", "W", "W", "W", "W", "W", "W", "W", "W", "W", "W", "W", "W", "W", "W", "W", "W", "W"], "cell": [[9.5064, 0.0, 0.0], [0.0, 7.085652, -0.0], [0.0, 3.306638, 20.520443]], "positions": [[3.970209, 3.600212, 15.519647], [0.779628, 8.123897, 16.835357], [2.358479, 5.814654, 17.08991], [0.761426, 3.705088, 18.057112], [2.355851, 8.637612, 18.879548], [0.770476, 6.485884, 19.421484], [2.352271, 4.395196, 20.117152], [0.767871, 5.997324, 0.43363], [2.354876, 3.906635, 1.129298], [0.771451, 1.754907, 1.671234], [2.345826, 6.687431, 2.49367], [0.774079, 4.577866, 3.460872], [2.364028, 2.268622, 3.715425], [8.723409, 6.792307, 5.031135], [2.373225, 8.440734, 14.781387], [0.788469, 6.260238, 14.281491], [2.377151, 4.167662, 13.43645], [0.790632, 9.103131, 12.713477], [2.374877, 6.957608, 12.073892], [0.790309, 4.85036, 11.343354], [2.374733, 2.725587, 10.60598], [0.790333, 7.666932, 9.944802], [2.374709, 5.542159, 9.207428], [0.790477, 3.434911, 8.47689], [2.375032, 1.289388, 7.837305], [0.792751, 6.224857, 7.114332], [2.372869, 4.132281, 6.269291], [0.788825, 1.951785, 5.769395], [7.139009, 3.600212, 15.519647], [3.948428, 8.123897, 16.835357], [5.527279, 5.814654, 17.08991], [3.930226, 3.705088, 18.057112], [5.524651, 8.637612, 18.879548], [3.939276, 6.485884, 19.421484], [5.521071, 4.395196, 20.117152], [3.936671, 5.997324, 0.43363], [5.523676, 3.906635, 1.129298], [3.940251, 1.754907, 1.671234], [5.514626, 6.687431, 2.49367], [3.942879, 4.577866, 3.460872], [5.532828, 2.268622, 3.715425], [2.385809, 6.792307, 5.031135], [5.542025, 8.440734, 14.781387], [3.957269, 6.260238, 14.281491], [5.545951, 4.167662, 13.43645], [3.959432, 9.103131, 12.713477], [5.543677, 6.957608, 12.073892], [3.959109, 4.85036, 11.343354], [5.543533, 2.725587, 10.60598], [3.959133, 7.666932, 9.944802], [5.543509, 5.542159, 9.207428], [3.959277, 3.434911, 8.47689], [5.543832, 1.289388, 7.837305], [3.961551, 6.224857, 7.114332], [5.541669, 4.132281, 6.269291], [3.957625, 1.951785, 5.769395], [0.801409, 3.600212, 15.519647], [7.117228, 8.123897, 16.835357], [8.696079, 5.814654, 17.08991], [7.099026, 3.705088, 18.057112], [8.693451, 8.637612, 18.879548], [7.108076, 6.485884, 19.421484], [8.689871, 4.395196, 20.117152], [7.105471, 5.997324, 0.43363], [8.692476, 3.906635, 1.129298], [7.109051, 1.754907, 1.671234], [8.683426, 6.687431, 2.49367], [7.111679, 4.577866, 3.460872], [8.701628, 2.268622, 3.715425], [5.554609, 6.792307, 5.031135], [8.710825, 8.440734, 14.781387], [7.126069, 6.260238, 14.281491], [8.714751, 4.167662, 13.43645], [7.128232, 9.103131, 12.713477], [8.712477, 6.957608, 12.073892], [7.127909, 4.85036, 11.343354], [8.712333, 2.725587, 10.60598], [7.127933, 7.666932, 9.944802], [8.712309, 5.542159, 9.207428], [7.128077, 3.434911, 8.47689], [8.712632, 1.289388, 7.837305], [7.130351, 6.224857, 7.114332], [8.710469, 4.132281, 6.269291], [7.126425, 1.951785, 5.769395]]}, "relaxed_by_dft_angstrom": {"symbols": ["W", "W", "W", "W", "W", "W", "W", "W", "W", "W", "W", "W", "W", "W", "W", "W", "W", "W", "W", "W", "W", "W", "W", "W", "W", "W", "W", "W", "W", "W", "W", "W", "W", "W", "W", "W", "W", "W", "W", "W", "W", "W", "W", "W", "W", "W", "W", "W", "W", "W", "W", "W", "W", "W", "W", "W", "W", "W", "W", "W", "W", "W", "W", "W", "W", "W", "W", "W", "W", "W", "W", "W", "W", "W", "W", "W", "W", "W", "W", "W", "W", "W", "W", "W"], "cell": [[9.5064, 0.0, 0.0], [0.0, 7.085652, 0.0], [0.0, 3.306638, 20.520443]], "positions": [[3.996915, 3.588903, 15.539296], [0.775267, 8.171619, 16.817255], [2.34788, 5.810677, 17.122332], [0.736823, 3.701571, 18.064305], [2.341086, 8.6205, 18.886133], [0.757346, 6.487982, 19.422564], [2.335511, 4.38627, 20.125752], [0.751111, 6.006249, 0.42503], [2.341746, 3.904537, 1.128218], [0.756686, 1.772019, 1.664649], [2.321223, 6.690948, 2.486477], [0.76348, 4.581842, 3.42845], [2.359667, 2.2209, 3.733527], [8.750115, 6.803617, 5.011486], [2.380183, 8.383916, 14.762069], [0.794782, 6.221426, 14.262288], [2.389247, 4.145923, 13.441897], [0.799712, 9.100869, 12.711982], [2.382005, 6.95183, 12.055969], [0.797826, 4.84338, 11.342468], [2.383155, 2.723658, 10.603787], [0.798755, 7.668861, 9.946995], [2.382226, 5.549139, 9.208314], [0.797605, 3.440689, 8.494813], [2.384112, 1.29165, 7.8388], [0.804847, 6.246596, 7.108885], [2.379182, 4.171093, 6.288494], [0.795783, 2.008603, 5.788713], [7.165715, 3.588903, 15.539296], [3.944067, 8.171619, 16.817255], [5.51668, 5.810677, 17.122332], [3.905623, 3.701571, 18.064305], [5.509886, 8.6205, 18.886133], [3.926146, 6.487982, 19.422564], [5.504311, 4.38627, 20.125752], [3.919911, 6.006249, 0.42503], [5.510546, 3.904537, 1.128218], [3.925486, 1.772019, 1.664649], [5.490023, 6.690948, 2.486477], [3.93228, 4.581842, 3.42845], [5.528467, 2.2209, 3.733527], [2.412515, 6.803617, 5.011486], [5.548983, 8.383916, 14.762069], [3.963582, 6.221426, 14.262288], [5.558047, 4.145923, 13.441897], [3.968512, 9.100869, 12.711982], [5.550805, 6.95183, 12.055969], [3.966626, 4.84338, 11.342468], [5.551955, 2.723658, 10.603787], [3.967555, 7.668861, 9.946995], [5.551026, 5.549139, 9.208314], [3.966405, 3.440689, 8.494813], [5.552912, 1.29165, 7.8388], [3.973647, 6.246596, 7.108885], [5.547982, 4.171093, 6.288494], [3.964583, 2.008603, 5.788713], [0.828115, 3.588903, 15.539296], [7.112867, 8.171619, 16.817255], [8.68548, 5.810677, 17.122332], [7.074423, 3.701571, 18.064305], [8.678686, 8.6205, 18.886133], [7.094946, 6.487982, 19.422564], [8.673111, 4.38627, 20.125752], [7.088711, 6.006249, 0.42503], [8.679346, 3.904537, 1.128218], [7.094286, 1.772019, 1.664649], [8.658823, 6.690948, 2.486477], [7.10108, 4.581842, 3.42845], [8.697267, 2.2209, 3.733527], [5.581315, 6.803617, 5.011486], [8.717783, 8.383916, 14.762069], [7.132382, 6.221426, 14.262288], [8.726847, 4.145923, 13.441897], [7.137312, 9.100869, 12.711982], [8.719605, 6.95183, 12.055969], [7.135426, 4.84338, 11.342468], [8.720755, 2.723658, 10.603787], [7.136355, 7.668861, 9.946995], [8.719826, 5.549139, 9.208314], [7.135205, 3.440689, 8.494813], [8.721712, 1.29165, 7.8388], [7.142447, 6.246596, 7.108885], [8.716782, 4.171093, 6.288494], [7.133383, 2.008603, 5.788713]]}}, {"cell": "Σ5(210) tilt boundary with one Zr", "site": "in place of one W, 0.2 Å from site 7, 14 neighbours at 2.78–3.38 Å and the next at 3.97", "energy_from_the_grain_eV": -0.867, "k_mesh": [4, 5, 2], "energy_eV": -867146.7078001697, "stress_GPa": [[2.9461, -0.2046, 0.1215], [-0.2046, 4.2133, -0.4464], [0.1215, -0.4464, -1.6731]], "total_site_moment_bohr_magnetons": 0.0, "start_made_by": "relaxation in the learned potential PET-OMat", "start_angstrom": {"symbols": ["W", "W", "W", "W", "W", "W", "W", "W", "W", "W", "W", "W", "W", "W", "W", "W", "W", "W", "W", "W", "W", "W", "W", "W", "W", "W", "Zr", "W", "W", "W", "W", "W", "W", "W", "W", "W", "W", "W", "W", "W", "W", "W", "W", "W", "W", "W", "W", "W", "W", "W", "W", "W", "W", "W", "W", "W", "W", "W", "W", "W", "W", "W", "W", "W", "W", "W", "W", "W", "W", "W", "W", "W", "W", "W", "W", "W", "W", "W", "W", "W", "W", "W", "W", "W"], "cell": [[9.5064, 0.0, 0.0], [0.0, 7.085652, 0.0], [0.0, 3.306638, 20.520443]], "positions": [[4.013811, 3.585928, 15.547869], [0.77652, 8.164268, 16.821409], [2.344421, 5.799569, 17.110829], [0.726984, 3.691082, 18.065599], [2.336398, 8.607902, 18.885409], [0.750831, 6.473036, 19.415761], [2.328062, 4.369899, 20.124526], [0.741431, 5.994107, 0.416957], [2.335937, 3.879009, 1.111979], [0.749052, 1.753492, 1.658918], [2.308225, 6.662231, 2.476041], [0.738301, 4.563216, 3.364124], [2.359021, 2.17458, 3.738138], [8.792938, 6.785802, 5.02112], [2.386238, 8.392137, 14.772148], [0.801049, 6.232242, 14.275876], [2.398112, 4.161625, 13.466358], [0.807832, 9.113658, 12.728667], [2.389001, 6.962985, 12.069687], [0.805845, 4.856546, 11.366507], [2.390437, 2.737138, 10.626954], [0.807186, 7.681389, 9.974149], [2.389458, 5.561948, 9.21805], [0.784669, 3.446507, 8.531441], [2.392234, 1.329681, 7.848281], [0.790133, 6.295393, 7.1557], [2.381427, 4.231049, 6.164692], [0.768396, 1.986258, 5.785517], [7.17935, 3.587261, 15.548535], [3.944732, 8.164661, 16.821571], [5.513422, 5.801811, 17.113826], [3.895089, 3.691328, 18.065543], [5.505421, 8.610701, 18.884995], [3.92056, 6.473254, 19.415405], [5.497512, 4.374208, 20.123689], [3.914062, 5.994807, 0.416648], [5.505418, 3.891801, 1.115532], [3.921107, 1.754793, 1.658436], [5.481958, 6.687289, 2.486491], [3.947194, 4.567769, 3.361202], [5.53346, 2.232575, 3.728037], [2.433009, 6.866916, 5.006423], [5.555397, 8.391823, 14.772833], [3.970637, 6.232107, 14.275802], [5.566871, 4.158416, 13.461337], [3.974961, 9.113607, 12.728468], [5.557412, 6.963598, 12.073666], [3.97286, 4.856402, 11.366012], [5.558341, 2.734216, 10.621225], [3.973894, 7.681244, 9.973531], [5.56369, 5.55942, 9.237356], [3.993266, 3.446422, 8.531412], [5.565231, 1.292888, 7.858286], [4.006122, 6.292582, 7.153023], [5.568896, 4.16738, 6.32772], [4.004667, 1.989198, 5.786983], [0.839475, 3.585508, 15.547797], [7.113804, 8.16495, 16.821647], [8.682048, 5.801445, 17.11284], [7.064417, 3.691654, 18.066205], [8.673881, 8.61032, 18.884834], [7.088972, 6.475504, 19.416731], [8.665186, 4.373949, 20.123807], [7.081405, 5.995702, 0.423275], [8.672512, 3.891215, 1.116077], [7.088154, 1.761927, 1.661472], [8.642029, 6.685948, 2.486207], [7.095405, 4.580568, 3.422633], [8.690505, 2.229271, 3.728051], [5.576983, 6.790746, 5.022817], [8.723322, 8.39188, 14.772981], [7.13889, 6.230228, 14.276395], [8.735443, 4.158521, 13.461757], [7.144565, 9.110242, 12.72982], [8.726909, 6.963632, 12.073917], [7.142557, 4.853056, 11.364232], [8.729278, 2.734041, 10.62125], [7.143696, 7.677716, 9.967552], [8.721315, 5.559252, 9.238133], [7.142241, 3.449234, 8.516706], [8.725335, 1.292732, 7.857948], [7.152142, 6.25587, 7.123808], [8.706855, 4.167731, 6.326081], [7.139691, 1.997468, 5.793053]]}, "relaxed_by_dft_angstrom": {"symbols": ["W", "W", "W", "W", "W", "W", "W", "W", "W", "W", "W", "W", "W", "W", "W", "W", "W", "W", "W", "W", "W", "W", "W", "W", "W", "W", "Zr", "W", "W", "W", "W", "W", "W", "W", "W", "W", "W", "W", "W", "W", "W", "W", "W", "W", "W", "W", "W", "W", "W", "W", "W", "W", "W", "W", "W", "W", "W", "W", "W", "W", "W", "W", "W", "W", "W", "W", "W", "W", "W", "W", "W", "W", "W", "W", "W", "W", "W", "W", "W", "W", "W", "W", "W", "W"], "cell": [[9.5064, 0.0, 0.0], [0.0, 7.085652, 0.0], [0.0, 3.306638, 20.520443]], "positions": [[4.175276, 3.597284, 15.570562], [0.740544, 8.152901, 16.820916], [2.279651, 5.820441, 17.113385], [0.549135, 3.687239, 18.065581], [2.229395, 8.612343, 18.875795], [0.647028, 6.471628, 19.422321], [2.201716, 4.369568, 20.121214], [0.617225, 5.986289, 0.415301], [2.234159, 3.872717, 1.098905], [0.648238, 1.740069, 1.663855], [2.148395, 6.661575, 2.465615], [0.658731, 4.53994, 3.351692], [2.332351, 2.207098, 3.738138], [8.98067, 6.698416, 5.004973], [2.435186, 8.399334, 14.769352], [0.849042, 6.222898, 14.280767], [2.48579, 4.158508, 13.458476], [0.878267, 9.117133, 12.731634], [2.452919, 6.965999, 12.075327], [0.868469, 4.860761, 11.368902], [2.457693, 2.74399, 10.62783], [0.874422, 7.692332, 9.981633], [2.457173, 5.567892, 9.22348], [0.848572, 3.456998, 8.525433], [2.459561, 1.345364, 7.849203], [0.868345, 6.33258, 7.192014], [2.393595, 4.259558, 6.141782], [0.812101, 1.952082, 5.777188], [7.349468, 3.602294, 15.571528], [3.91392, 8.155283, 16.821342], [5.448674, 5.816461, 17.114697], [3.717992, 3.689134, 18.062964], [5.400422, 8.612932, 18.880008], [3.816703, 6.472606, 19.419738], [5.371194, 4.37415, 20.12277], [3.790005, 5.990695, 0.411517], [5.401765, 3.884514, 1.109665], [3.819201, 1.744735, 1.6616], [5.316621, 6.690668, 2.484026], [3.877298, 4.559163, 3.345913], [5.509436, 2.237291, 3.732552], [2.597941, 6.877262, 4.975443], [5.604433, 8.402073, 14.76945], [4.017882, 6.22532, 14.279743], [5.654487, 4.155509, 13.456901], [4.044454, 9.11678, 12.729663], [5.620307, 6.964836, 12.077116], [4.035758, 4.860776, 11.367399], [5.625134, 2.738407, 10.622466], [4.040644, 7.688958, 9.977], [5.62422, 5.562949, 9.238654], [4.049108, 3.452759, 8.527144], [5.630466, 1.297676, 7.859866], [4.086501, 6.305636, 7.160164], [5.602301, 4.175083, 6.320814], [4.048198, 1.981997, 5.78762], [1.012772, 3.596353, 15.573225], [7.081293, 8.153829, 16.820261], [8.616691, 5.814613, 17.11459], [6.887893, 3.687, 18.065448], [8.565733, 8.611497, 18.880086], [6.985643, 6.472201, 19.423748], [8.539404, 4.371946, 20.122995], [6.958076, 5.988619, 0.428211], [8.568333, 3.881789, 1.108398], [6.985666, 1.75086, 1.668164], [8.483692, 6.680095, 2.491425], [7.01314, 4.550027, 3.40954], [8.666899, 2.219468, 3.730843], [5.764323, 6.752819, 5.011969], [8.77205, 8.401793, 14.769646], [7.186794, 6.223299, 14.279191], [8.823139, 4.155444, 13.456076], [7.214721, 9.114578, 12.730506], [8.790274, 6.964567, 12.078664], [7.204556, 4.858385, 11.364779], [8.796461, 2.738493, 10.622841], [7.210096, 7.683035, 9.973477], [8.783284, 5.562663, 9.245466], [7.2005, 3.456248, 8.516539], [8.790585, 1.302721, 7.86119], [7.236504, 6.268972, 7.141133], [8.74411, 4.177903, 6.313519], [7.184687, 1.983365, 5.793748]]}}, {"cell": "Σ5(210) tilt boundary with one Zr", "site": "in place of one W, 0.2 Å from site 1, 12 neighbours at 2.59–3.39 Å and the next at 3.65", "energy_from_the_grain_eV": -0.866, "k_mesh": [4, 5, 2], "energy_eV": -867146.697162364, "stress_GPa": [[2.9381, -0.026, -0.275], [-0.026, 4.116, -0.7915], [-0.275, -0.7915, -1.975]], "total_site_moment_bohr_magnetons": 0.0, "start_made_by": "relaxation in the learned potential PET-OMat", "start_angstrom": {"symbols": ["W", "W", "W", "W", "W", "W", "W", "W", "W", "W", "W", "W", "W", "W", "W", "W", "W", "W", "W", "W", "W", "W", "W", "W", "W", "W", "W", "W", "Zr", "W", "W", "W", "W", "W", "W", "W", "W", "W", "W", "W", "W", "W", "W", "W", "W", "W", "W", "W", "W", "W", "W", "W", "W", "W", "W", "W", "W", "W", "W", "W", "W", "W", "W", "W", "W", "W", "W", "W", "W", "W", "W", "W", "W", "W", "W", "W", "W", "W", "W", "W", "W", "W", "W", "W"], "cell": [[9.5064, 0.0, 0.0], [0.0, 7.085652, 0.0], [0.0, 3.306638, 20.520443]], "positions": [[3.927086, 3.590282, 15.517661], [0.767585, 8.225437, 16.816486], [2.348225, 5.831945, 17.118432], [0.705161, 3.743001, 18.063662], [2.337113, 8.661955, 18.887218], [0.754857, 6.53223, 19.438555], [2.330565, 4.424902, 20.133239], [0.745723, 6.044392, 0.431656], [2.337152, 3.944418, 1.141468], [0.760196, 1.811522, 1.68401], [2.311888, 6.727966, 2.487624], [0.762267, 4.6211, 3.452179], [2.358849, 2.256022, 3.745075], [8.752086, 6.817123, 5.017329], [2.38636, 8.332592, 14.747627], [0.791031, 6.187121, 14.263976], [2.398088, 4.107895, 13.395547], [0.809862, 9.064754, 12.6974], [2.388634, 6.91695, 12.044004], [0.800897, 4.813241, 11.330029], [2.389981, 2.690142, 10.588012], [0.805745, 7.63735, 9.93369], [2.38814, 5.523578, 9.191083], [0.80339, 3.416114, 8.49106], [2.389597, 1.267586, 7.832162], [0.811385, 6.221552, 7.093314], [2.383582, 4.157118, 6.291458], [0.799867, 1.994381, 5.790858], [7.207274, 3.571653, 15.670525], [3.951243, 8.217363, 16.816365], [5.498579, 5.836747, 17.210483], [3.92137, 3.739145, 18.056616], [5.509799, 8.653915, 18.89701], [3.917895, 6.529629, 19.43813], [5.490186, 4.425534, 20.171116], [3.912289, 6.043766, 0.432326], [5.500726, 3.943687, 1.156379], [3.912328, 1.810979, 1.684792], [5.471112, 6.729342, 2.497198], [3.926744, 4.621174, 3.452437], [5.522823, 2.257288, 3.748901], [2.420323, 6.817438, 5.009743], [5.542283, 8.326001, 14.74502], [3.976245, 6.191262, 14.260799], [5.55077, 4.118767, 13.412144], [3.973787, 9.065538, 12.697432], [5.558518, 6.925916, 12.029492], [3.976906, 4.813349, 11.330875], [5.559558, 2.691899, 10.590773], [3.972685, 7.637461, 9.933697], [5.557318, 5.522704, 9.195294], [3.97197, 3.41609, 8.491302], [5.557785, 1.268323, 7.832336], [3.978854, 6.22176, 7.093414], [5.551853, 4.157483, 6.292458], [3.967253, 1.994593, 5.791136], [0.935038, 3.597683, 15.529215], [7.108543, 8.058459, 16.821997], [8.70504, 5.847845, 17.22091], [7.065995, 3.747888, 18.244819], [8.66639, 8.658062, 18.89458], [7.089295, 6.543615, 19.496127], [8.67586, 4.426542, 20.172337], [7.082175, 6.035319, 0.466295], [8.679473, 3.944597, 1.156052], [7.089848, 1.806072, 1.701805], [8.658977, 6.729041, 2.497661], [7.097785, 4.616788, 3.470367], [8.701813, 2.256662, 3.748781], [5.593542, 6.81705, 5.016566], [8.740889, 8.313079, 14.740853], [7.137046, 6.190768, 14.188102], [8.754159, 4.115066, 13.408477], [7.144835, 9.08379, 12.71271], [8.724627, 6.92402, 12.027174], [7.141133, 4.811105, 11.317629], [8.726588, 2.69156, 10.589829], [7.142315, 7.642882, 9.935912], [8.72523, 5.522257, 9.194917], [7.140886, 3.414786, 8.487752], [8.727736, 1.26805, 7.832045], [7.148109, 6.223234, 7.09809], [8.721692, 4.157326, 6.292248], [7.136687, 1.99644, 5.788439]]}, "relaxed_by_dft_angstrom": {"symbols": ["W", "W", "W", "W", "W", "W", "W", "W", "W", "W", "W", "W", "W", "W", "W", "W", "W", "W", "W", "W", "W", "W", "W", "W", "W", "W", "W", "W", "Zr", "W", "W", "W", "W", "W", "W", "W", "W", "W", "W", "W", "W", "W", "W", "W", "W", "W", "W", "W", "W", "W", "W", "W", "W", "W", "W", "W", "W", "W", "W", "W", "W", "W", "W", "W", "W", "W", "W", "W", "W", "W", "W", "W", "W", "W", "W", "W", "W", "W", "W", "W", "W", "W", "W", "W"], "cell": [[9.5064, 0.0, 0.0], [0.0, 7.085652, 0.0], [0.0, 3.306638, 20.520443]], "positions": [[3.98337, 3.577346, 15.502729], [0.736399, 8.20114, 16.813093], [2.304054, 5.858366, 17.138612], [0.609183, 3.761566, 18.082384], [2.263644, 8.688843, 18.877701], [0.676419, 6.553457, 19.449652], [2.244766, 4.444575, 20.143621], [0.652957, 6.054347, 0.430819], [2.261728, 3.962484, 1.138878], [0.680859, 1.815423, 1.686075], [2.175356, 6.735397, 2.497681], [0.716635, 4.612032, 3.451189], [2.339353, 2.260661, 3.742834], [8.907342, 6.804174, 4.998911], [2.408011, 8.330557, 14.740343], [0.819476, 6.163471, 14.271657], [2.444355, 4.095005, 13.370297], [0.85261, 9.055193, 12.695744], [2.431087, 6.913388, 12.040025], [0.842514, 4.807556, 11.331561], [2.437582, 2.683849, 10.580597], [0.853753, 7.633209, 9.932532], [2.434008, 5.519644, 9.190179], [0.849945, 3.415471, 8.488929], [2.444242, 1.263253, 7.830178], [0.880219, 6.222736, 7.100716], [2.422388, 4.156541, 6.2869], [0.842526, 1.98677, 5.795136], [7.346502, 3.549945, 15.707428], [3.928118, 8.212581, 16.806162], [5.447091, 5.842355, 17.20352], [3.814803, 3.753323, 18.043521], [5.438301, 8.674479, 18.890283], [3.846369, 6.548384, 19.4345], [5.407742, 4.443229, 20.168895], [3.819294, 6.053214, 0.431759], [5.424099, 3.958243, 1.153991], [3.833993, 1.820018, 1.683794], [5.332999, 6.741804, 2.499083], [3.881123, 4.613459, 3.459836], [5.497968, 2.265181, 3.748853], [2.547427, 6.802774, 4.998578], [5.566909, 8.337685, 14.743967], [3.997728, 6.185296, 14.248902], [5.606424, 4.106238, 13.411728], [4.014304, 9.061305, 12.692355], [5.600438, 6.920537, 12.034974], [4.024796, 4.808927, 11.32912], [5.607716, 2.687471, 10.58847], [4.021743, 7.633921, 9.930027], [5.604474, 5.519169, 9.195023], [4.020674, 3.415223, 8.48674], [5.612795, 1.265995, 7.830001], [4.049909, 6.220639, 7.092759], [5.594075, 4.157649, 6.28572], [4.00785, 1.982755, 5.793992], [1.054244, 3.594435, 15.56739], [7.068275, 8.005088, 16.820665], [8.663451, 5.882745, 17.232677], [6.960859, 3.754768, 18.256008], [8.584237, 8.685844, 18.878018], [7.014709, 6.554961, 19.508323], [8.589333, 4.442148, 20.175811], [6.990733, 6.041068, 0.471848], [8.603337, 3.957266, 1.150107], [7.010327, 1.812141, 1.709799], [8.515168, 6.732799, 2.507442], [7.053197, 4.599383, 3.495666], [8.68226, 2.262017, 3.746965], [5.725648, 6.811217, 4.997539], [8.767818, 8.299164, 14.732538], [7.174998, 6.181368, 14.203212], [8.798216, 4.094715, 13.407434], [7.185587, 9.070847, 12.708899], [8.766147, 6.913531, 12.027779], [7.184848, 4.806487, 11.31803], [8.772828, 2.686095, 10.586768], [7.190456, 7.637764, 9.932223], [8.770436, 5.518356, 9.194511], [7.187984, 3.413355, 8.48313], [8.782519, 1.266075, 7.829335], [7.21799, 6.224484, 7.0962], [8.760424, 4.159291, 6.284766], [7.17902, 1.9858, 5.788655]]}}, {"cell": "Σ5(210) tilt boundary with one Zr", "site": "in place of one W, 0.2 Å from site 10, with like sites only 2.83 Å apart, 14 neighbours at 2.77–3.37 Å and the next at 4.31", "energy_from_the_grain_eV": -0.734, "k_mesh": [4, 5, 2], "energy_eV": -867146.5670067176, "stress_GPa": [[2.5489, -0.0278, -0.1771], [-0.0278, 3.6855, 0.8601], [-0.1771, 0.8601, -1.9271]], "total_site_moment_bohr_magnetons": 0.0, "start_made_by": "relaxation in the learned potential PET-OMat", "start_angstrom": {"symbols": ["W", "W", "W", "W", "W", "Zr", "W", "W", "W", "W", "W", "W", "W", "W", "W", "W", "W", "W", "W", "W", "W", "W", "W", "W", "W", "W", "W", "W", "W", "W", "W", "W", "W", "W", "W", "W", "W", "W", "W", "W", "W", "W", "W", "W", "W", "W", "W", "W", "W", "W", "W", "W", "W", "W", "W", "W", "W", "W", "W", "W", "W", "W", "W", "W", "W", "W", "W", "W", "W", "W", "W", "W", "W", "W", "W", "W", "W", "W", "W", "W", "W", "W", "W", "W"], "cell": [[9.5064, 0.0, 0.0], [0.0, 7.085652, 0.0], [0.0, 3.306638, 20.520443]], "positions": [[4.008875, 3.574185, 15.56662], [0.780647, 8.16487, 16.829795], [2.399415, 5.675936, 16.49522], [0.760333, 3.605813, 18.117381], [2.384521, 8.579005, 18.898063], [0.771851, 6.353743, 19.271614], [2.379852, 4.280575, 20.198971], [0.768207, 5.91699, 0.454952], [2.374055, 3.861581, 1.181199], [0.770218, 1.729927, 1.684507], [2.343876, 6.6521, 2.52444], [0.774392, 4.549779, 3.471939], [2.364085, 2.189377, 3.764377], [8.738739, 6.806764, 5.037169], [2.380493, 8.455406, 14.773292], [0.791351, 6.309414, 14.224182], [2.387815, 4.219329, 13.479388], [0.794126, 9.172797, 12.728495], [2.378943, 7.023289, 12.052344], [0.792556, 4.904354, 11.366494], [2.37707, 2.785409, 10.620417], [0.793465, 7.727897, 9.956631], [2.376073, 5.597294, 9.226689], [0.79217, 3.488242, 8.510821], [2.378474, 1.333524, 7.859656], [0.797148, 6.284322, 7.135422], [2.375453, 4.199702, 6.299942], [0.792004, 2.034016, 5.817645], [7.121095, 3.574185, 15.56662], [3.940659, 8.073402, 16.831925], [5.527592, 5.736108, 17.223191], [3.912673, 3.64207, 18.109251], [5.523418, 8.569191, 18.897204], [3.944623, 6.426312, 19.46119], [5.521407, 4.325648, 20.160087], [3.943694, 5.954497, 0.451128], [5.525051, 3.853652, 1.159469], [3.94535, 1.724351, 1.705664], [5.513533, 6.65157, 2.516163], [3.942749, 4.554504, 3.456089], [5.533847, 2.20528, 3.766189], [2.391231, 6.806764, 5.037169], [5.545204, 8.433699, 14.782906], [3.967554, 6.291535, 14.227979], [5.550348, 4.211315, 13.460708], [3.963457, 9.165777, 12.720908], [5.54537, 7.01853, 12.050809], [3.959196, 4.900395, 11.354693], [5.546665, 2.784403, 10.618584], [3.962753, 7.725087, 9.955727], [5.545756, 5.595834, 9.22455], [3.960442, 3.487007, 8.509035], [5.547326, 1.333283, 7.859338], [3.9659, 6.283659, 7.130711], [5.544551, 4.201884, 6.302374], [3.959957, 2.033951, 5.816323], [0.811785, 3.586209, 15.571581], [7.127035, 8.073402, 16.831925], [8.655769, 5.675936, 16.49522], [7.114393, 3.64207, 18.109251], [8.662315, 8.579005, 18.898063], [7.10548, 6.426312, 19.46119], [8.662963, 4.280575, 20.198971], [7.09912, 5.954497, 0.451128], [8.676048, 3.861581, 1.181199], [7.101486, 1.724351, 1.705664], [8.68319, 6.6521, 2.52444], [7.112435, 4.554504, 3.456089], [8.703609, 2.189377, 3.764377], [5.564985, 6.810671, 5.034926], [8.709915, 8.455406, 14.773292], [7.121549, 6.291535, 14.227979], [8.712881, 4.219329, 13.479388], [7.131196, 9.165777, 12.720908], [8.711798, 7.023289, 12.052344], [7.132316, 4.900395, 11.354693], [8.71626, 2.785409, 10.620417], [7.130577, 7.725087, 9.955727], [8.71544, 5.597294, 9.226689], [7.130298, 3.487007, 8.509035], [8.716178, 1.333524, 7.859656], [7.134796, 6.283659, 7.130711], [8.713649, 4.199702, 6.299942], [7.130451, 2.033951, 5.816323]]}, "relaxed_by_dft_angstrom": {"symbols": ["W", "W", "W", "W", "W", "Zr", "W", "W", "W", "W", "W", "W", "W", "W", "W", "W", "W", "W", "W", "W", "W", "W", "W", "W", "W", "W", "W", "W", "W", "W", "W", "W", "W", "W", "W", "W", "W", "W", "W", "W", "W", "W", "W", "W", "W", "W", "W", "W", "W", "W", "W", "W", "W", "W", "W", "W", "W", "W", "W", "W", "W", "W", "W", "W", "W", "W", "W", "W", "W", "W", "W", "W", "W", "W", "W", "W", "W", "W", "W", "W", "W", "W", "W", "W"], "cell": [[9.5064, 0.0, 0.0], [0.0, 7.085652, 0.0], [0.0, 3.306638, 20.520443]], "positions": [[3.985699, 3.57204, 15.549939], [0.779253, 8.146996, 16.85124], [2.420792, 5.65383, 16.421749], [0.747246, 3.58102, 18.085443], [2.378374, 8.56322, 18.897176], [0.766321, 6.324869, 19.277127], [2.372675, 4.266839, 20.194081], [0.755422, 5.906486, 0.451245], [2.352997, 3.844187, 1.182514], [0.75872, 1.710943, 1.685295], [2.318741, 6.632583, 2.532786], [0.765066, 4.535971, 3.464604], [2.362268, 2.177862, 3.769659], [8.780055, 6.804779, 5.038218], [2.381894, 8.499964, 14.779862], [0.793814, 6.351328, 14.236377], [2.383641, 4.230808, 13.454579], [0.796994, 9.177726, 12.728251], [2.383699, 7.03457, 12.05682], [0.798814, 4.920748, 11.360078], [2.382856, 2.794047, 10.618939], [0.800069, 7.738238, 9.957394], [2.384301, 5.607541, 9.224057], [0.799655, 3.499289, 8.512258], [2.38711, 1.342833, 7.862805], [0.810792, 6.293518, 7.14267], [2.381384, 4.204828, 6.304327], [0.799138, 2.045617, 5.818834], [7.136772, 3.569957, 15.548085], [3.951884, 8.066951, 16.854613], [5.526343, 5.714211, 17.24481], [3.920609, 3.627287, 18.115603], [5.516075, 8.552606, 18.90997], [3.938673, 6.40986, 19.476786], [5.50955, 4.3116, 20.168393], [3.928338, 5.93768, 0.462074], [5.513239, 3.836382, 1.170104], [3.930793, 1.703231, 1.715574], [5.487647, 6.633623, 2.515086], [3.92879, 4.534183, 3.455081], [5.528782, 2.20049, 3.769363], [2.404876, 6.805148, 5.039081], [5.547439, 8.471131, 14.792595], [3.963908, 6.330023, 14.234971], [5.551636, 4.235458, 13.470757], [3.966395, 9.173049, 12.72027], [5.550617, 7.029164, 12.061201], [3.967644, 4.91555, 11.353641], [5.551981, 2.796658, 10.623201], [3.970183, 7.735071, 9.9557], [5.552061, 5.606945, 9.217879], [3.969239, 3.49774, 8.505965], [5.556041, 1.343045, 7.8614], [3.980368, 6.293521, 7.129637], [5.551172, 4.212225, 6.300476], [3.965751, 2.043456, 5.816001], [0.806318, 3.587102, 15.536271], [7.112825, 8.053256, 16.855402], [8.655992, 5.652874, 16.424699], [7.085549, 3.62045, 18.11891], [8.654494, 8.560461, 18.898045], [7.095429, 6.4059, 19.475882], [8.646871, 4.267672, 20.193606], [7.088331, 5.935783, 0.463054], [8.673375, 3.84409, 1.182258], [7.092605, 1.702968, 1.715351], [8.65441, 6.632247, 2.533446], [7.107148, 4.535119, 3.458135], [8.699121, 2.178366, 3.768679], [5.599875, 6.822531, 5.026127], [8.712468, 8.498351, 14.78013], [7.131349, 6.328101, 14.23513], [8.718317, 4.231023, 13.454391], [7.134537, 9.172353, 12.719719], [8.717838, 7.034753, 12.05604], [7.135757, 4.915493, 11.354056], [8.721427, 2.794467, 10.618724], [7.136113, 7.735076, 9.955789], [8.720456, 5.607828, 9.223545], [7.136082, 3.498069, 8.506432], [8.724822, 1.343362, 7.862766], [7.148609, 6.29376, 7.131642], [8.721217, 4.205345, 6.303894], [7.139595, 2.04576, 5.816012]]}}], "run_times": ["r²SCAN equation of state in the DFT code (1 atoms): 12 s on 16 vCPUs (Intel Xeon).", "vibrations with the learned potential PET-OMat (128 atoms): 84 s on 16 vCPUs (AMD EPYC).", "search for sites, and vibrations, with the learned potential PET-OMat, 4 runs (84 to 128 atoms): 107 to 226 s each on 16 vCPUs (AMD EPYC, Intel Xeon).", "r²SCAN relaxation, 10 runs (84 to 128 atoms): 60 to 1,210 s each on 16 vCPUs (AMD EPYC, Intel Xeon).", "search for the boundary's structure with the learned potential PET-OMat, 3 runs (84 to 108 atoms): 39 to 58 s each on 16 vCPUs (AMD EPYC, Intel Xeon).", "r²SCAN relaxation, 3 runs (96 atoms): 114 to 267 s each on 60 vCPUs (AMD EPYC)."]}